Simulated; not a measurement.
{"material": "Cl in Ru at 400 K", "family": "solutes at the grain boundaries of liners, plugs and other chip metals", "design": {"metal": "Ru", "solute": "Cl", "kelvin": 400}, "subject": "A solute's segregation to high-angle grain boundaries of a metal", "method": "The DFT code: r²SCAN with PAW at 420 eV and Gaussian smearing of 0.2 eV, extrapolated to none, with spin where the host is Co, and a starting spin on solutes that may keep one. One solute lies in a crystal of 96 to 128 atoms, or at one of three high-angle boundaries in a periodic bicrystal of 80 to 112. The learned potential PET-OMat (or PET-MAD, for Ti, and for O and F in Co, Mo and W) picks up to four sites at each, and DFT relaxes them. The boundaries' widths, the harmonic vibrations and the thermal expansion come from such a potential. White and Coghlan's isotherm combines the sites. Each energy is corrected, from DFT's stress, for the strain that the cell would release if the grain could swell or the boundary widen. The boundary's stiffness is the potential's.", "check_against_measurements": {"summary": "No usable free energy of one solute was found measured in any of these metals, so the checks are on others. On fourteen pairs in Cu, Ni, Al, Pt and Nb, the change between two solutes was 0.28 eV off, against 0.46 for predicting no change, and on ten in Fe it was 0.55 against 0.35, mostly since P and S were 1.1 and 0.7 eV too strong, with nearly every large change in the right direction. The measured values were about 0.6 of ours, so the error grows with the strength. Four pairs in hcp metals were checked, which is too few for a verdict. Ca and Y in Mg (−0.37 and −0.25 eV) were near the −0.32 and −0.27 that we derived from single boundaries' profiles (Mouhib 2024, whose own value from the peak is about −0.16, and Robson 2016). Co and Cr in Zr were too strong by 1.2 and 0.5 eV, against tracer diffusion's −0.07 and 0 (Corvalán Moya 2007), and the cause is unchecked. In an as-grown Ru film, which needn't be at equilibrium, one impurity that segregates in our calculation wasn't enriched at the boundaries (Wang and co-workers). Nothing checks the deepest site or the added volume, and the clean boundaries' energies, which the reports print, failed a check against hot metals, by threefold in W and Mo.", "properties": {"free energy of segregation to the boundaries": {"bar": "unchecked", "least_change_taken_as_resolved": "0.7 eV"}}, "failed": {"a clean boundary's energy": "an error in a change of 0.60 in the logarithm, against a bar of 0.30 and 0.50 for predicting no change"}}, "limits": "Three ordered boundaries stand for a polycrystal's. The sites fill independently, so solutes neither attract nor repel one another, beyond their own images 5 to 10 Å away. Whether the solute would dissolve or precipitate isn't tested. A site is set aside if the boundary rebuilds around it and stays so without the solute. In the small cell one grain can slide about 1 Å towards a solute. Such sites are kept, and their number is rough. A solute with no preference comes out near −0.05 eV, since the sites that are counted can make several monolayers. The boundaries in Ti, hcp Co and Au include twins or other boundaries of low energy, since some that are more general rebuild in the potential. r²SCAN in the DFT code gives hcp Co a fault of −75 mJ/m², against a measured 27 (Korner 1983), and magnetises Pd, which is held nonmagnetic here. The causes are unchecked. A solute with spin starts from one state in each cell, and no lower one is sought. In test cells of non-magnetic metals, of which only Cu's had a grain boundary, other starts lowered none by more than 0.13 eV, except Co in Au (0.7 eV). At the twist boundaries of Ti and hcp Co, the k-mesh lacks some of the cell's symmetry along its long axis, which the DFT code may warn of. The effect wasn't measured.", "values": [{"property": "volume that one dissolved atom adds", "value": 3.781, "unit": "Å³"}, {"property": "free energy of segregation to the boundaries", "value": -1.812, "unit": "eV"}, {"property": "segregation energy at the deepest site that was calculated", "value": -2.035, "unit": "eV"}], "free_energy_of_segregation_eV_by_kelvin": {"400": -1.812, "500": -1.762, "600": -1.715, "700": -1.672, "800": -1.633, "900": -1.596}, "report": "Ru is hcp here, with a = 2.704 Å, c = 4.262 Å and a bulk modulus of 339 GPa.\nIn the grain, Cl (in place of one Ru, 4 neighbours at 2.39–2.43 Å and the next at 2.80) changes the volume by +3.78 Å³, or +28% of one Ru atom's. The learned potential PET-OMat relaxed that cell, and r²SCAN relaxed it further.\nThe energy to move one Cl from the grain to each site, without vibrations, so that a negative one attracts it. The learned potential PET-OMat picked and first relaxed these sites, and r²SCAN in the DFT code relaxed them further wherever its forces asked for that. A site's number names a place in that clean boundary, and is the same for every solute in this metal. Its count can take in other sites that are nearly alike.\n  Σ7(21-30) tilt, clean 1.90 J/m² at 0 K:\n    -2.03 eV, counted as 6.6 sites/nm² (in place of one Ru, 0.6 Å from site 2, 4 neighbours at 2.35–2.55 Å and the next at 2.79)\n    -2.02 eV, counted as 6.6 sites/nm² (in place of one Ru, 0.5 Å from site 3, 4 neighbours at 2.33–2.42 Å and the next at 2.77)\n    -1.72 eV, counted as 6.6 sites/nm² (in place of one Ru, 0.6 Å from site 1, 5 neighbours at 2.29–2.56 Å and the next at 2.85)\n  (11-22) twin, clean 0.77 J/m² at 0 K:\n    -1.08 eV, counted as 16.9 sites/nm² (in place of one Ru, 0.6 Å from site 1, with like sites only 2.50 Å apart, 4 neighbours at 2.30–2.48 Å and the next at 2.80)\n    -0.83 eV, counted as 8.5 sites/nm² (in place of one Ru, 0.6 Å from site 3, with like sites only 2.65 Å apart, 3 neighbours at 2.34–2.39 Å and the next at 2.63)\n  Σ7(0001) twist, clean 1.19 J/m² at 0 K:\n    -1.69 eV, counted as 1.1 sites/nm² (in place of one Ru, with the grains slid, 8 neighbours at 2.33–2.90 Å and the next at 3.14)\n    -1.67 eV, counted as 4.5 sites/nm² (in place of one Ru, 0.3 Å from site 2, 3 neighbours at 2.36–2.49 Å and the next at 2.65)\nTo the three boundaries together, at 400 K and a quarter of a monolayer, the free energy of segregation is -1.81 eV. It would be -1.91 without the vibrations and thermal expansion, which are the learned potential's, on the structures that it relaxed.", "cells": [{"cell": "clean grain", "k_mesh": [5, 5, 5], "energy_eV": -565507.420461315, "stress_GPa": [[-0.1759, 0.0, -0.0], [0.0, -0.1759, -0.0], [-0.0, -0.0, -0.1115]], "total_site_moment_bohr_magnetons": 0.0, "start_made_by": "the ideal lattice", "start_angstrom": {"symbols": ["Ru", "Ru", "Ru", "Ru", "Ru", "Ru", "Ru", "Ru", "Ru", "Ru", "Ru", "Ru", "Ru", "Ru", "Ru", "Ru", "Ru", "Ru", "Ru", "Ru", "Ru", "Ru", "Ru", "Ru", "Ru", "Ru", "Ru", "Ru", "Ru", "Ru", "Ru", "Ru", "Ru", "Ru", "Ru", "Ru", "Ru", "Ru", "Ru", "Ru", "Ru", "Ru", "Ru", "Ru", "Ru", "Ru", "Ru", "Ru", "Ru", "Ru", "Ru", "Ru", "Ru", "Ru", "Ru", "Ru", "Ru", "Ru", "Ru", "Ru", "Ru", "Ru", "Ru", "Ru", "Ru", "Ru", "Ru", "Ru", "Ru", "Ru", "Ru", "Ru", "Ru", "Ru", "Ru", "Ru", "Ru", "Ru", "Ru", "Ru", "Ru", "Ru", "Ru", "Ru", "Ru", "Ru", "Ru", "Ru", "Ru", "Ru", "Ru", "Ru", "Ru", "Ru", "Ru", "Ru"], "cell": [[10.8148, 0.0, 0.0], [-5.4074, 9.365892, 0.0], [0.0, 0.0, 12.7848]], "positions": [[0.0, 0.0, 0.0], [0.0, 1.560982, 2.1308], [0.0, 0.0, 4.2616], [0.0, 1.560982, 6.3924], [0.0, 0.0, 8.5232], [0.0, 1.560982, 10.654], [-1.35185, 2.341473, 0.0], [-1.35185, 3.902455, 2.1308], [-1.35185, 2.341473, 4.2616], [-1.35185, 3.902455, 6.3924], [-1.35185, 2.341473, 8.5232], [-1.35185, 3.902455, 10.654], [-2.7037, 4.682946, 0.0], [-2.7037, 6.243928, 2.1308], [-2.7037, 4.682946, 4.2616], [-2.7037, 6.243928, 6.3924], [-2.7037, 4.682946, 8.5232], [-2.7037, 6.243928, 10.654], [-4.05555, 7.024419, 0.0], [-4.05555, 8.585401, 2.1308], [-4.05555, 7.024419, 4.2616], [-4.05555, 8.585401, 6.3924], [-4.05555, 7.024419, 8.5232], [-4.05555, 8.585401, 10.654], [2.7037, 0.0, 0.0], [2.7037, 1.560982, 2.1308], [2.7037, 0.0, 4.2616], [2.7037, 1.560982, 6.3924], [2.7037, 0.0, 8.5232], [2.7037, 1.560982, 10.654], [1.35185, 2.341473, 0.0], [1.35185, 3.902455, 2.1308], [1.35185, 2.341473, 4.2616], [1.35185, 3.902455, 6.3924], [1.35185, 2.341473, 8.5232], [1.35185, 3.902455, 10.654], [0.0, 4.682946, 0.0], [0.0, 6.243928, 2.1308], [0.0, 4.682946, 4.2616], [0.0, 6.243928, 6.3924], [0.0, 4.682946, 8.5232], [0.0, 6.243928, 10.654], [-1.35185, 7.024419, 0.0], [-1.35185, 8.585401, 2.1308], [-1.35185, 7.024419, 4.2616], [-1.35185, 8.585401, 6.3924], [-1.35185, 7.024419, 8.5232], [-1.35185, 8.585401, 10.654], [5.4074, 0.0, 0.0], [5.4074, 1.560982, 2.1308], [5.4074, 0.0, 4.2616], [5.4074, 1.560982, 6.3924], [5.4074, 0.0, 8.5232], [5.4074, 1.560982, 10.654], [4.05555, 2.341473, 0.0], [4.05555, 3.902455, 2.1308], [4.05555, 2.341473, 4.2616], [4.05555, 3.902455, 6.3924], [4.05555, 2.341473, 8.5232], [4.05555, 3.902455, 10.654], [2.7037, 4.682946, 0.0], [2.7037, 6.243928, 2.1308], [2.7037, 4.682946, 4.2616], [2.7037, 6.243928, 6.3924], [2.7037, 4.682946, 8.5232], [2.7037, 6.243928, 10.654], [1.35185, 7.024419, 0.0], [1.35185, 8.585401, 2.1308], [1.35185, 7.024419, 4.2616], [1.35185, 8.585401, 6.3924], [1.35185, 7.024419, 8.5232], [1.35185, 8.585401, 10.654], [8.1111, 0.0, 0.0], [8.1111, 1.560982, 2.1308], [8.1111, 0.0, 4.2616], [8.1111, 1.560982, 6.3924], [8.1111, 0.0, 8.5232], [8.1111, 1.560982, 10.654], [6.75925, 2.341473, 0.0], [6.75925, 3.902455, 2.1308], [6.75925, 2.341473, 4.2616], [6.75925, 3.902455, 6.3924], [6.75925, 2.341473, 8.5232], [6.75925, 3.902455, 10.654], [5.4074, 4.682946, 0.0], [5.4074, 6.243928, 2.1308], [5.4074, 4.682946, 4.2616], [5.4074, 6.243928, 6.3924], [5.4074, 4.682946, 8.5232], [5.4074, 6.243928, 10.654], [4.05555, 7.024419, 0.0], [4.05555, 8.585401, 2.1308], [4.05555, 7.024419, 4.2616], [4.05555, 8.585401, 6.3924], [4.05555, 7.024419, 8.5232], [4.05555, 8.585401, 10.654]]}, "relaxed_by_dft_angstrom": {"symbols": ["Ru", "Ru", "Ru", "Ru", "Ru", "Ru", "Ru", "Ru", "Ru", "Ru", "Ru", "Ru", "Ru", "Ru", "Ru", "Ru", "Ru", "Ru", "Ru", "Ru", "Ru", "Ru", "Ru", "Ru", "Ru", "Ru", "Ru", "Ru", "Ru", "Ru", "Ru", "Ru", "Ru", "Ru", "Ru", "Ru", "Ru", "Ru", "Ru", "Ru", "Ru", "Ru", "Ru", "Ru", "Ru", "Ru", "Ru", "Ru", "Ru", "Ru", "Ru", "Ru", "Ru", "Ru", "Ru", "Ru", "Ru", "Ru", "Ru", "Ru", "Ru", "Ru", "Ru", "Ru", "Ru", "Ru", "Ru", "Ru", "Ru", "Ru", "Ru", "Ru", "Ru", "Ru", "Ru", "Ru", "Ru", "Ru", "Ru", "Ru", "Ru", "Ru", "Ru", "Ru", "Ru", "Ru", "Ru", "Ru", "Ru", "Ru", "Ru", "Ru", "Ru", "Ru", "Ru", "Ru"], "cell": [[10.8148, 0.0, 0.0], [-5.4074, 9.365892, 0.0], [0.0, 0.0, 12.7848]], "positions": [[-0.0, -0.0, -0.0], [0.0, 1.560982, 2.1308], [-0.0, -0.0, 4.2616], [0.0, 1.560982, 6.3924], [-0.0, -0.0, 8.5232], [0.0, 1.560982, 10.654], [-1.35185, 2.341473, -0.0], [-1.35185, 3.902455, 2.1308], [-1.35185, 2.341473, 4.2616], [-1.35185, 3.902455, 6.3924], [-1.35185, 2.341473, 8.5232], [-1.35185, 3.902455, 10.654], [-2.7037, 4.682946, -0.0], [-2.7037, 6.243928, 2.1308], [-2.7037, 4.682946, 4.2616], [-2.7037, 6.243928, 6.3924], [-2.7037, 4.682946, 8.5232], [-2.7037, 6.243928, 10.654], [-4.05555, 7.024419, -0.0], [-4.05555, 8.585401, 2.1308], [-4.05555, 7.024419, 4.2616], [-4.05555, 8.585401, 6.3924], [-4.05555, 7.024419, 8.5232], [-4.05555, 8.585401, 10.654], [2.7037, -0.0, -0.0], [2.7037, 1.560982, 2.1308], [2.7037, -0.0, 4.2616], [2.7037, 1.560982, 6.3924], [2.7037, -0.0, 8.5232], [2.7037, 1.560982, 10.654], [1.35185, 2.341473, -0.0], [1.35185, 3.902455, 2.1308], [1.35185, 2.341473, 4.2616], [1.35185, 3.902455, 6.3924], [1.35185, 2.341473, 8.5232], [1.35185, 3.902455, 10.654], [-0.0, 4.682946, -0.0], [0.0, 6.243928, 2.1308], [-0.0, 4.682946, 4.2616], [0.0, 6.243928, 6.3924], [-0.0, 4.682946, 8.5232], [0.0, 6.243928, 10.654], [-1.35185, 7.024419, -0.0], [-1.35185, 8.585401, 2.1308], [-1.35185, 7.024419, 4.2616], [-1.35185, 8.585401, 6.3924], [-1.35185, 7.024419, 8.5232], [-1.35185, 8.585401, 10.654], [5.4074, -0.0, -0.0], [5.4074, 1.560982, 2.1308], [5.4074, -0.0, 4.2616], [5.4074, 1.560982, 6.3924], [5.4074, -0.0, 8.5232], [5.4074, 1.560982, 10.654], [4.05555, 2.341473, -0.0], [4.05555, 3.902455, 2.1308], [4.05555, 2.341473, 4.2616], [4.05555, 3.902455, 6.3924], [4.05555, 2.341473, 8.5232], [4.05555, 3.902455, 10.654], [2.7037, 4.682946, -0.0], [2.7037, 6.243928, 2.1308], [2.7037, 4.682946, 4.2616], [2.7037, 6.243928, 6.3924], [2.7037, 4.682946, 8.5232], [2.7037, 6.243928, 10.654], [1.35185, 7.024419, -0.0], [1.35185, 8.585401, 2.1308], [1.35185, 7.024419, 4.2616], [1.35185, 8.585401, 6.3924], [1.35185, 7.024419, 8.5232], [1.35185, 8.585401, 10.654], [8.1111, -0.0, -0.0], [8.1111, 1.560982, 2.1308], [8.1111, -0.0, 4.2616], [8.1111, 1.560982, 6.3924], [8.1111, -0.0, 8.5232], [8.1111, 1.560982, 10.654], [6.75925, 2.341473, -0.0], [6.75925, 3.902455, 2.1308], [6.75925, 2.341473, 4.2616], [6.75925, 3.902455, 6.3924], [6.75925, 2.341473, 8.5232], [6.75925, 3.902455, 10.654], [5.4074, 4.682946, -0.0], [5.4074, 6.243928, 2.1308], [5.4074, 4.682946, 4.2616], [5.4074, 6.243928, 6.3924], [5.4074, 4.682946, 8.5232], [5.4074, 6.243928, 10.654], [4.05555, 7.024419, -0.0], [4.05555, 8.585401, 2.1308], [4.05555, 7.024419, 4.2616], [4.05555, 8.585401, 6.3924], [4.05555, 7.024419, 8.5232], [4.05555, 8.585401, 10.654]]}}, {"cell": "grain with one Cl", "site": "in place of one Ru, 4 neighbours at 2.39–2.43 Å and the next at 2.80", "energy_from_the_grain_eV": 0.0, "k_mesh": [5, 5, 5], "energy_eV": -560696.3689393217, "stress_GPa": [[-1.1611, 0.1025, -0.0], [0.1025, -1.0428, -0.0], [-0.0, -0.0, -1.2277]], "total_site_moment_bohr_magnetons": 0.0, "start_made_by": "relaxation in the learned potential PET-OMat", "start_angstrom": {"symbols": ["Cl", "Ru", "Ru", "Ru", "Ru", "Ru", "Ru", "Ru", "Ru", "Ru", "Ru", "Ru", "Ru", "Ru", "Ru", "Ru", "Ru", "Ru", "Ru", "Ru", "Ru", "Ru", "Ru", "Ru", "Ru", "Ru", "Ru", "Ru", "Ru", "Ru", "Ru", "Ru", "Ru", "Ru", "Ru", "Ru", "Ru", "Ru", "Ru", "Ru", "Ru", "Ru", "Ru", "Ru", "Ru", "Ru", "Ru", "Ru", "Ru", "Ru", "Ru", "Ru", "Ru", "Ru", "Ru", "Ru", "Ru", "Ru", "Ru", "Ru", "Ru", "Ru", "Ru", "Ru", "Ru", "Ru", "Ru", "Ru", "Ru", "Ru", "Ru", "Ru", "Ru", "Ru", "Ru", "Ru", "Ru", "Ru", "Ru", "Ru", "Ru", "Ru", "Ru", "Ru", "Ru", "Ru", "Ru", "Ru", "Ru", "Ru", "Ru", "Ru", "Ru", "Ru", "Ru", "Ru"], "cell": [[10.8148, 0.0, 0.0], [-5.4074, 9.365892, 0.0], [0.0, 0.0, 12.7848]], "positions": [[0.385605, -0.218187, 0.004883], [-0.016445, 1.585441, 2.178251], [-0.004766, 0.007194, 4.263618], [-0.004244, 1.566038, 6.397283], [-0.004766, 0.007194, 8.530949], [-0.016445, 1.585441, 10.616316], [-1.370292, 2.373829, 0.004883], [-1.355124, 3.91171, 2.146168], [-1.357131, 2.348568, 4.271725], [-1.356391, 3.910039, 6.397283], [-1.357131, 2.348568, 8.522841], [-1.355124, 3.91171, 10.648398], [-2.691345, 4.677853, 0.004883], [-2.701588, 6.240149, 2.146427], [-2.707693, 4.688076, 4.270549], [-2.708208, 6.2499, 6.397283], [-2.707693, 4.688076, 8.524018], [-2.701588, 6.240149, 10.64814], [-4.02854, 6.958278, 0.004883], [-4.04343, 8.582845, 2.183566], [-4.058484, 7.026415, 4.270671], [-4.060028, 8.592428, 6.397283], [-4.058484, 7.026415, 8.523896], [-4.04343, 8.582845, 10.611], [2.778332, 0.016342, 0.004883], [2.693448, 1.57568, 2.135601], [2.704351, 0.008205, 4.270671], [2.698426, 1.568562, 6.397283], [2.704351, 0.008205, 8.523896], [2.693448, 1.57568, 10.658965], [1.365231, 2.39789, 0.004883], [1.348784, 3.917411, 2.148376], [1.34996, 2.351356, 4.272892], [1.347451, 3.911076, 6.397283], [1.34996, 2.351356, 8.521675], [1.348784, 3.917411, 10.646191], [-0.001806, 4.687929, 0.004883], [-0.005104, 6.251317, 2.136413], [-0.003614, 4.693401, 4.268882], [-0.004527, 6.250983, 6.397283], [-0.003614, 4.693401, 8.525684], [-0.005104, 6.251317, 10.658154], [-1.352381, 7.029167, 0.004883], [-1.343674, 8.592124, 2.146427], [-1.352514, 7.029244, 4.268108], [-1.355429, 8.592981, 6.397283], [-1.352514, 7.029244, 8.526458], [-1.343674, 8.592124, 10.64814], [5.421835, -0.001491, 0.004883], [5.404253, 1.568022, 2.141383], [5.404807, 0.007555, 4.270549], [5.403499, 1.56984, 6.397283], [5.404807, 0.007555, 8.524018], [5.404253, 1.568022, 10.653184], [4.056744, 2.346472, 0.004883], [4.054786, 3.907338, 2.138609], [4.050039, 2.3474, 4.268275], [4.053381, 3.908149, 6.397283], [4.050039, 2.3474, 8.526292], [4.054786, 3.907338, 10.655958], [2.694486, 4.692707, 0.004883], [2.693061, 6.245768, 2.148376], [2.700922, 4.688992, 4.271023], [2.697881, 6.25009, 6.397283], [2.700922, 4.688992, 8.523543], [2.693061, 6.245768, 10.646191], [1.350478, 7.030154, 0.004883], [1.346045, 8.590272, 2.146168], [1.344835, 7.028983, 4.268882], [1.346858, 8.592204, 6.397283], [1.344835, 7.028983, 8.525684], [1.346045, 8.590272, 10.648398], [8.077704, 0.006456, 0.004883], [8.11691, 1.562069, 2.124693], [8.106162, 0.007689, 4.271725], [8.107459, 1.567526, 6.397283], [8.106162, 0.007689, 8.522841], [8.11691, 1.562069, 10.669873], [6.754653, 2.348569, 0.004883], [6.755426, 3.908323, 2.141383], [6.757672, 2.346826, 4.266182], [6.753475, 3.908067, 6.397283], [6.757672, 2.346826, 8.528385], [6.755426, 3.908323, 10.653184], [5.407515, 4.686075, 0.004883], [5.393392, 6.25212, 2.135601], [5.403358, 4.691418, 4.268275], [5.402045, 6.251368, 6.397283], [5.403358, 4.691418, 8.526292], [5.393392, 6.25212, 10.658965], [4.017229, 6.991285, 0.004883], [4.029992, 8.594076, 2.178251], [4.049893, 7.027777, 4.272892], [4.052896, 8.593211, 6.397283], [4.049893, 7.027777, 8.521675], [4.029992, 8.594076, 10.616316]]}, "relaxed_by_dft_angstrom": {"symbols": ["Cl", "Ru", "Ru", "Ru", "Ru", "Ru", "Ru", "Ru", "Ru", "Ru", "Ru", "Ru", "Ru", "Ru", "Ru", "Ru", "Ru", "Ru", "Ru", "Ru", "Ru", "Ru", "Ru", "Ru", "Ru", "Ru", "Ru", "Ru", "Ru", "Ru", "Ru", "Ru", "Ru", "Ru", "Ru", "Ru", "Ru", "Ru", "Ru", "Ru", "Ru", "Ru", "Ru", "Ru", "Ru", "Ru", "Ru", "Ru", "Ru", "Ru", "Ru", "Ru", "Ru", "Ru", "Ru", "Ru", "Ru", "Ru", "Ru", "Ru", "Ru", "Ru", "Ru", "Ru", "Ru", "Ru", "Ru", "Ru", "Ru", "Ru", "Ru", "Ru", "Ru", "Ru", "Ru", "Ru", "Ru", "Ru", "Ru", "Ru", "Ru", "Ru", "Ru", "Ru", "Ru", "Ru", "Ru", "Ru", "Ru", "Ru", "Ru", "Ru", "Ru", "Ru", "Ru", "Ru"], "cell": [[10.8148, 0.0, 0.0], [-5.4074, 9.365892, 0.0], [0.0, 0.0, 12.7848]], "positions": [[0.418231, -0.237024, 0.004883], [-0.021645, 1.58835, 2.1783], [-0.006441, 0.00816, 4.262483], [-0.006306, 1.568266, 6.397283], [-0.006441, 0.00816, 8.532084], [-0.021645, 1.58835, 10.616267], [-1.378685, 2.37548, 0.004883], [-1.354355, 3.909734, 2.142357], [-1.358405, 2.350744, 4.267844], [-1.357366, 3.911248, 6.397283], [-1.358405, 2.350744, 8.526723], [-1.354355, 3.909734, 10.652209], [-2.691105, 4.673312, 0.004883], [-2.705066, 6.239337, 2.14457], [-2.70704, 4.687586, 4.272165], [-2.70576, 6.248063, 6.397283], [-2.70704, 4.687586, 8.522401], [-2.705066, 6.239337, 10.649996], [-4.030297, 6.941539, 0.004883], [-4.040258, 8.581014, 2.17787], [-4.058706, 7.025693, 4.271934], [-4.059147, 8.591919, 6.397283], [-4.058706, 7.025693, 8.522632], [-4.040258, 8.581014, 10.616696], [2.79195, 0.026233, 0.004883], [2.68952, 1.574395, 2.139348], [2.704865, 0.008759, 4.271934], [2.69876, 1.567967, 6.397283], [2.704865, 0.008759, 8.522632], [2.68952, 1.574395, 10.655218], [1.362362, 2.395818, 0.004883], [1.349804, 3.914821, 2.145996], [1.351926, 2.3504, 4.274026], [1.347387, 3.911982, 6.397283], [1.351926, 2.3504, 8.520541], [1.349804, 3.914821, 10.648571], [-0.004266, 4.685357, 0.004883], [-0.005103, 6.251316, 2.13928], [-0.004029, 4.690627, 4.266408], [-0.004539, 6.250991, 6.397283], [-0.004029, 4.690627, 8.528159], [-0.005103, 6.251316, 10.655286], [-1.353451, 7.029785, 0.004883], [-1.34471, 8.595543, 2.14457], [-1.354815, 7.030573, 4.267928], [-1.352614, 8.59178, 6.397283], [-1.354815, 7.030573, 8.526639], [-1.34471, 8.595543, 10.649996], [5.425888, 0.000572, 0.004883], [5.402542, 1.567874, 2.141299], [5.405558, 0.007235, 4.272165], [5.404556, 1.569292, 6.397283], [5.405558, 0.007235, 8.522401], [5.402542, 1.567874, 10.653267], [4.0513, 2.346188, 0.004883], [4.055185, 3.907108, 2.138831], [4.048899, 2.347794, 4.269893], [4.054527, 3.907487, 6.397283], [4.048899, 2.347794, 8.524673], [4.055185, 3.907108, 10.655735], [2.697433, 4.691006, 0.004883], [2.695815, 6.246179, 2.145996], [2.70277, 4.687924, 4.272498], [2.697065, 6.249692, 6.397283], [2.70277, 4.687924, 8.522068], [2.695815, 6.246179, 10.648571], [1.351476, 7.033571, 0.004883], [1.34814, 8.590593, 2.142357], [1.34703, 7.03073, 4.266408], [1.345324, 8.592444, 6.397283], [1.34703, 7.03073, 8.528159], [1.34814, 8.590593, 10.652209], [8.072079, 0.012899, 0.004883], [8.116365, 1.562384, 2.126017], [8.10364, 0.007704, 4.267844], [8.107508, 1.567497, 6.397283], [8.10364, 0.007704, 8.526723], [8.116365, 1.562384, 10.66855], [6.755043, 2.348344, 0.004883], [6.754698, 3.909879, 2.141299], [6.757216, 2.347089, 4.265244], [6.754478, 3.907426, 6.397283], [6.757216, 2.347089, 8.529322], [6.754698, 3.909879, 10.653267], [5.405038, 4.690931, 0.004883], [5.392541, 6.256164, 2.139348], [5.402447, 4.692209, 4.269893], [5.402727, 6.251377, 6.397283], [5.402447, 4.692209, 8.524673], [5.392541, 6.256164, 10.655218], [4.017589, 6.994806, 0.004883], [4.024873, 8.597125, 2.1783], [4.051704, 7.026553, 4.274026], [4.049936, 8.593883, 6.397283], [4.051704, 7.026553, 8.520541], [4.024873, 8.597125, 10.616267]]}}, {"cell": "clean Σ7(21-30) tilt boundary", "k_mesh": [4, 5, 2], "energy_eV": -518367.3519199305, "stress_GPa": [[-1.9468, 0.0, -0.1943], [0.0, -1.3993, 0.0], [-0.1943, 0.0, 0.2941]], "total_site_moment_bohr_magnetons": 0.0, "start_made_by": "relaxation in the learned potential PET-OMat", "start_angstrom": {"symbols": ["Ru", "Ru", "Ru", "Ru", "Ru", "Ru", "Ru", "Ru", "Ru", "Ru", "Ru", "Ru", "Ru", "Ru", "Ru", "Ru", "Ru", "Ru", "Ru", "Ru", "Ru", "Ru", "Ru", "Ru", "Ru", "Ru", "Ru", "Ru", "Ru", "Ru", "Ru", "Ru", "Ru", "Ru", "Ru", "Ru", "Ru", "Ru", "Ru", "Ru", "Ru", "Ru", "Ru", "Ru", "Ru", "Ru", "Ru", "Ru", "Ru", "Ru", "Ru", "Ru", "Ru", "Ru", "Ru", "Ru", "Ru", "Ru", "Ru", "Ru", "Ru", "Ru", "Ru", "Ru", "Ru", "Ru", "Ru", "Ru", "Ru", "Ru", "Ru", "Ru", "Ru", "Ru", "Ru", "Ru", "Ru", "Ru", "Ru", "Ru", "Ru", "Ru", "Ru", "Ru", "Ru", "Ru", "Ru", "Ru"], "cell": [[8.5232, 0.0, 0.0], [0.0, 7.153318, 0.0], [1.70464, 0.0, 19.963102]], "positions": [[2.776011, 2.467743, 15.39918], [4.81435, 0.773659, 15.719902], [2.808859, 4.809463, 16.422258], [4.910156, 3.308868, 16.615351], [2.728512, 0.270566, 17.133561], [4.891483, 5.930057, 17.470215], [2.756211, 2.788362, 18.078582], [4.881137, 1.284975, 18.338855], [2.767071, 5.379304, 18.95498], [4.892705, 3.832356, 19.229319], [2.755168, 0.773532, 19.828741], [3.191268, 6.391709, 0.158224], [1.053731, 3.332886, 0.757645], [3.179365, 1.785938, 1.031984], [1.065299, 5.880266, 1.648109], [3.190225, 4.376879, 1.908382], [1.054953, 1.235184, 2.516749], [3.217925, 6.894676, 2.853404], [1.03628, 3.856374, 3.371614], [3.137577, 2.355778, 3.564706], [1.132086, 6.391582, 4.267062], [3.170425, 4.697498, 4.587784], [1.891945, 6.044402, 14.569336], [4.115206, 4.350318, 14.248614], [1.859097, 1.232805, 13.546257], [4.0194, 6.885527, 13.353165], [1.939445, 3.847225, 12.834955], [4.038073, 2.353398, 12.4983], [1.911745, 6.365021, 11.889934], [4.048419, 4.861634, 11.62966], [1.900885, 1.802645, 11.013536], [4.036851, 0.255697, 10.739197], [1.912788, 4.350191, 10.139775], [4.033648, 2.81505, 9.847189], [1.909585, 6.909545, 9.247768], [4.045551, 5.362597, 8.973429], [1.898017, 2.303607, 8.357304], [4.034691, 0.800221, 8.097031], [1.908363, 4.811843, 7.488664], [4.006992, 3.318017, 7.15201], [1.927036, 0.279715, 6.6338], [4.087339, 5.932437, 6.440707], [1.83123, 2.814923, 5.738351], [4.054491, 1.120839, 5.417629], [7.037611, 2.467743, 15.39918], [9.07595, 0.773659, 15.719902], [7.070459, 4.809463, 16.422258], [9.171756, 3.308868, 16.615351], [6.990112, 0.270566, 17.133561], [9.153083, 5.930057, 17.470215], [7.017811, 2.788362, 18.078582], [9.142737, 1.284975, 18.338855], [7.028671, 5.379304, 18.95498], [9.154305, 3.832356, 19.229319], [7.016768, 0.773532, 19.828741], [7.452868, 6.391709, 0.158224], [5.315331, 3.332886, 0.757645], [7.440965, 1.785938, 1.031984], [5.326899, 5.880266, 1.648109], [7.451825, 4.376879, 1.908382], [5.316553, 1.235184, 2.516749], [7.479525, 6.894676, 2.853404], [5.29788, 3.856374, 3.371614], [7.399177, 2.355778, 3.564706], [5.393686, 6.391582, 4.267062], [7.432025, 4.697498, 4.587784], [6.153545, 6.044402, 14.569336], [8.376806, 4.350318, 14.248614], [6.120697, 1.232805, 13.546257], [8.281, 6.885527, 13.353165], [6.201045, 3.847225, 12.834955], [8.299673, 2.353398, 12.4983], [6.173345, 6.365021, 11.889934], [8.310019, 4.861634, 11.62966], [6.162485, 1.802645, 11.013536], [8.298451, 0.255697, 10.739197], [6.174388, 4.350191, 10.139775], [8.295248, 2.81505, 9.847189], [6.171185, 6.909545, 9.247768], [8.307151, 5.362597, 8.973429], [6.159617, 2.303607, 8.357304], [8.296291, 0.800221, 8.097031], [6.169963, 4.811843, 7.488664], [8.268592, 3.318017, 7.15201], [6.188636, 0.279715, 6.6338], [8.348939, 5.932437, 6.440707], [6.09283, 2.814923, 5.738351], [8.316091, 1.120839, 5.417629]]}, "relaxed_by_dft_angstrom": {"symbols": ["Ru", "Ru", "Ru", "Ru", "Ru", "Ru", "Ru", "Ru", "Ru", "Ru", "Ru", "Ru", "Ru", "Ru", "Ru", "Ru", "Ru", "Ru", "Ru", "Ru", "Ru", "Ru", "Ru", "Ru", "Ru", "Ru", "Ru", "Ru", "Ru", "Ru", "Ru", "Ru", "Ru", "Ru", "Ru", "Ru", "Ru", "Ru", "Ru", "Ru", "Ru", "Ru", "Ru", "Ru", "Ru", "Ru", "Ru", "Ru", "Ru", "Ru", "Ru", "Ru", "Ru", "Ru", "Ru", "Ru", "Ru", "Ru", "Ru", "Ru", "Ru", "Ru", "Ru", "Ru", "Ru", "Ru", "Ru", "Ru", "Ru", "Ru", "Ru", "Ru", "Ru", "Ru", "Ru", "Ru", "Ru", "Ru", "Ru", "Ru", "Ru", "Ru", "Ru", "Ru", "Ru", "Ru", "Ru", "Ru"], "cell": [[8.5232, 0.0, 0.0], [0.0, 7.153318, 0.0], [1.70464, 0.0, 19.963102]], "positions": [[2.792939, 2.470579, 15.385663], [4.820038, 0.774963, 15.722525], [2.79721, 4.809615, 16.422747], [4.915034, 3.316141, 16.624051], [2.727698, 0.266132, 17.116726], [4.895806, 5.927528, 17.459346], [2.752251, 2.7919, 18.072593], [4.882865, 1.288611, 18.333454], [2.772863, 5.387952, 18.953972], [4.893718, 3.840813, 19.221853], [2.755332, 0.76991, 19.826138], [3.191104, 6.395331, 0.160826], [1.052719, 3.324428, 0.765111], [3.173573, 1.777289, 1.032992], [1.063571, 5.87663, 1.65351], [3.194185, 4.373341, 1.914371], [1.05063, 1.237713, 2.527618], [3.218738, 6.89911, 2.870238], [1.031402, 3.849101, 3.362913], [3.149226, 2.355627, 3.564217], [1.126398, 6.390279, 4.264439], [3.153497, 4.694662, 4.601301], [1.875017, 6.047238, 14.582852], [4.109518, 4.351622, 14.24599], [1.870746, 1.232956, 13.545768], [4.014522, 6.8928, 13.344464], [1.940258, 3.842791, 12.851789], [4.03375, 2.350869, 12.509169], [1.915705, 6.368559, 11.895922], [4.046691, 4.86527, 11.635061], [1.895093, 1.811293, 11.014543], [4.035839, 0.264154, 10.746662], [1.912624, 4.346569, 10.142377], [4.033812, 2.818672, 9.844587], [1.910598, 6.901087, 9.240302], [4.051343, 5.353948, 8.972421], [1.899745, 2.299971, 8.351903], [4.030731, 0.796682, 8.091042], [1.912686, 4.814372, 7.477795], [4.006178, 3.322451, 7.135175], [1.931914, 0.272442, 6.6425], [4.07569, 5.932286, 6.441196], [1.836918, 2.81362, 5.740974], [4.071419, 1.118003, 5.404112], [7.054539, 2.470579, 15.385663], [9.081638, 0.774963, 15.722525], [7.05881, 4.809615, 16.422747], [9.176634, 3.316141, 16.624051], [6.989298, 0.266132, 17.116726], [9.157406, 5.927528, 17.459346], [7.013851, 2.7919, 18.072593], [9.144465, 1.288611, 18.333454], [7.034463, 5.387952, 18.953972], [9.155318, 3.840813, 19.221853], [7.016932, 0.76991, 19.826138], [7.452704, 6.395331, 0.160826], [5.314319, 3.324428, 0.765111], [7.435173, 1.777289, 1.032992], [5.325171, 5.87663, 1.65351], [7.455785, 4.373341, 1.914371], [5.31223, 1.237713, 2.527618], [7.480338, 6.89911, 2.870238], [5.293002, 3.849101, 3.362913], [7.410826, 2.355627, 3.564217], [5.387998, 6.390279, 4.264439], [7.415097, 4.694662, 4.601301], [6.136617, 6.047238, 14.582852], [8.371118, 4.351622, 14.24599], [6.132346, 1.232956, 13.545768], [8.276122, 6.8928, 13.344464], [6.201858, 3.842791, 12.851789], [8.29535, 2.350869, 12.509169], [6.177305, 6.368559, 11.895922], [8.308291, 4.86527, 11.635061], [6.156693, 1.811293, 11.014543], [8.297439, 0.264154, 10.746662], [6.174224, 4.346569, 10.142377], [8.295412, 2.818672, 9.844587], [6.172198, 6.901087, 9.240302], [8.312943, 5.353948, 8.972421], [6.161345, 2.299971, 8.351903], [8.292331, 0.796682, 8.091042], [6.174286, 4.814372, 7.477795], [8.267778, 3.322451, 7.135175], [6.193514, 0.272442, 6.6425], [8.33729, 5.932286, 6.441196], [6.098518, 2.81362, 5.740974], [8.333019, 1.118003, 5.404112]]}}, {"cell": "Σ7(21-30) tilt boundary with one Cl", "site": "in place of one Ru, 0.6 Å from site 2, 4 neighbours at 2.35–2.55 Å and the next at 2.79", "energy_from_the_grain_eV": -2.035, "k_mesh": [4, 5, 2], "energy_eV": -513558.33627895266, "stress_GPa": [[-2.6151, 0.0963, -0.5258], [0.0963, -1.9406, 0.1731], [-0.5258, 0.1731, -0.7679]], "total_site_moment_bohr_magnetons": 0.0, "start_made_by": "relaxation in the learned potential PET-OMat", "start_angstrom": {"symbols": ["Ru", "Ru", "Ru", "Ru", "Ru", "Ru", "Ru", "Ru", "Ru", "Ru", "Ru", "Ru", "Ru", "Ru", "Ru", "Ru", "Ru", "Ru", "Ru", "Ru", "Ru", "Ru", "Ru", "Ru", "Ru", "Ru", "Ru", "Ru", "Ru", "Ru", "Ru", "Ru", "Ru", "Ru", "Ru", "Ru", "Ru", "Ru", "Ru", "Ru", "Ru", "Ru", "Cl", "Ru", "Ru", "Ru", "Ru", "Ru", "Ru", "Ru", "Ru", "Ru", "Ru", "Ru", "Ru", "Ru", "Ru", "Ru", "Ru", "Ru", "Ru", "Ru", "Ru", "Ru", "Ru", "Ru", "Ru", "Ru", "Ru", "Ru", "Ru", "Ru", "Ru", "Ru", "Ru", "Ru", "Ru", "Ru", "Ru", "Ru", "Ru", "Ru", "Ru", "Ru", "Ru", "Ru", "Ru", "Ru"], "cell": [[8.5232, 0.0, 0.0], [0.0, 7.153318, 0.0], [1.70464, 0.0, 19.963102]], "positions": [[2.786353, 2.484417, 15.395442], [4.817892, 0.784318, 15.723901], [2.79372, 4.820578, 16.431009], [4.907579, 3.327058, 16.634787], [2.719929, 0.281972, 17.121675], [4.887207, 5.942339, 17.466501], [2.740792, 2.804464, 18.076357], [4.871641, 1.303678, 18.34178], [2.758001, 5.405333, 18.95548], [4.878365, 3.856496, 19.22734], [2.743532, 0.793386, 19.825279], [3.173976, 6.410225, 0.16697], [1.034325, 3.341294, 0.762705], [3.163847, 1.801046, 1.052864], [1.040641, 5.896642, 1.651214], [3.1728, 4.385773, 1.908986], [1.0347, 1.252664, 2.500133], [3.19609, 6.910773, 2.877822], [0.990047, 3.897629, 3.321947], [3.127421, 2.370793, 3.623854], [1.103459, 6.415226, 4.25942], [3.154696, 4.794088, 4.59786], [1.891182, 6.050666, 14.590367], [4.126936, 4.349343, 14.261837], [1.894616, 1.227891, 13.5533], [4.03518, 6.888845, 13.354657], [1.964318, 3.837418, 12.870799], [4.058713, 2.343338, 12.524153], [1.943122, 6.36089, 11.908971], [4.076376, 4.853991, 11.65558], [1.925361, 1.809334, 11.01095], [4.066025, 0.254716, 10.760031], [1.943591, 4.332404, 10.166325], [4.073472, 2.806281, 9.862495], [1.945326, 6.862923, 9.253757], [4.102053, 5.340814, 9.008429], [1.940721, 2.276816, 8.400338], [4.052014, 0.789056, 8.086097], [1.964106, 4.871247, 7.535699], [4.041568, 3.319069, 7.179356], [1.961481, 0.217071, 6.65035], [4.129776, 5.884648, 6.474905], [1.376817, 2.840894, 5.386388], [4.122033, 1.076186, 5.366414], [7.046687, 2.483608, 15.398704], [9.079267, 0.784395, 15.722466], [7.054615, 4.820011, 16.431182], [9.169404, 3.326626, 16.631934], [6.980487, 0.281548, 17.122995], [9.148214, 5.94255, 17.463496], [7.001567, 2.80477, 18.079398], [9.130627, 1.302668, 18.337285], [7.019754, 5.402414, 18.957239], [9.14057, 3.8569, 19.222544], [6.997013, 0.783472, 19.831483], [7.434936, 6.413496, 0.161409], [5.295675, 3.339918, 0.766053], [7.411764, 1.793639, 1.031831], [5.304758, 5.889869, 1.652911], [7.424982, 4.391865, 1.908058], [5.286661, 1.254017, 2.543347], [7.452799, 6.927617, 2.866329], [5.258511, 3.851073, 3.362038], [7.380842, 2.373777, 3.562066], [5.365716, 6.37912, 4.262296], [7.359289, 4.729509, 4.597564], [6.152145, 6.05099, 14.592363], [8.38931, 4.347284, 14.261062], [6.158284, 1.228482, 13.556789], [8.297932, 6.886842, 13.355695], [6.226303, 3.835592, 12.87353], [8.322829, 2.342774, 12.520356], [6.204331, 6.359701, 11.911794], [8.33584, 4.854221, 11.65308], [6.186601, 1.798347, 11.028496], [8.327027, 0.252616, 10.761056], [6.205138, 4.330773, 10.169773], [8.322544, 2.806164, 9.861525], [6.201591, 6.893743, 9.257705], [8.333807, 5.339373, 8.999713], [6.200735, 2.280078, 8.357947], [8.339456, 0.777278, 8.106707], [6.214385, 4.788838, 7.503756], [8.306306, 3.31354, 7.15328], [6.21653, 0.23853, 6.664498], [8.357002, 5.896216, 6.463152], [6.095903, 2.806147, 5.753626], [8.278923, 1.06899, 5.432604]]}, "relaxed_by_dft_angstrom": {"symbols": ["Ru", "Ru", "Ru", "Ru", "Ru", "Ru", "Ru", "Ru", "Ru", "Ru", "Ru", "Ru", "Ru", "Ru", "Ru", "Ru", "Ru", "Ru", "Ru", "Ru", "Ru", "Ru", "Ru", "Ru", "Ru", "Ru", "Ru", "Ru", "Ru", "Ru", "Ru", "Ru", "Ru", "Ru", "Ru", "Ru", "Ru", "Ru", "Ru", "Ru", "Ru", "Ru", "Cl", "Ru", "Ru", "Ru", "Ru", "Ru", "Ru", "Ru", "Ru", "Ru", "Ru", "Ru", "Ru", "Ru", "Ru", "Ru", "Ru", "Ru", "Ru", "Ru", "Ru", "Ru", "Ru", "Ru", "Ru", "Ru", "Ru", "Ru", "Ru", "Ru", "Ru", "Ru", "Ru", "Ru", "Ru", "Ru", "Ru", "Ru", "Ru", "Ru", "Ru", "Ru", "Ru", "Ru", "Ru", "Ru"], "cell": [[8.5232, 0.0, 0.0], [0.0, 7.153318, 0.0], [1.70464, 0.0, 19.963102]], "positions": [[2.783683, 2.4812, 15.398528], [4.821543, 0.781272, 15.72516], [2.793786, 4.818623, 16.431027], [4.908118, 3.322623, 16.633988], [2.722457, 0.279995, 17.118516], [4.88828, 5.939544, 17.465045], [2.74397, 2.801642, 18.076509], [4.874155, 1.30019, 18.338184], [2.762606, 5.40291, 18.955162], [4.879627, 3.853809, 19.22799], [2.745956, 0.788509, 19.822845], [3.181654, 6.404688, 0.165757], [1.038804, 3.334563, 0.758917], [3.16776, 1.799469, 1.049884], [1.044489, 5.888001, 1.640527], [3.173819, 4.383152, 1.915828], [1.048894, 1.245535, 2.482519], [3.192355, 6.902399, 2.865592], [0.990132, 3.888273, 3.334593], [3.129782, 2.359591, 3.619387], [1.11345, 6.412959, 4.25408], [3.167701, 4.778854, 4.611172], [1.893641, 6.050344, 14.587057], [4.128348, 4.351508, 14.263432], [1.890552, 1.230868, 13.552782], [4.034896, 6.890863, 13.355092], [1.962906, 3.840736, 12.87505], [4.056348, 2.348097, 12.530802], [1.940977, 6.365566, 11.907969], [4.070773, 4.859845, 11.65766], [1.9189, 1.812804, 11.014487], [4.064472, 0.25995, 10.756987], [1.941128, 4.333878, 10.160128], [4.067716, 2.808853, 9.865223], [1.938865, 6.878954, 9.243323], [4.096456, 5.354738, 9.011321], [1.935499, 2.29396, 8.421385], [4.045545, 0.803529, 8.085261], [1.963986, 4.875348, 7.531106], [4.040027, 3.32155, 7.191038], [1.951708, 0.245581, 6.633623], [4.131811, 5.897683, 6.47549], [1.352137, 2.816965, 5.393266], [4.12871, 1.084099, 5.380524], [7.04444, 2.482027, 15.400653], [9.080389, 0.782446, 15.72169], [7.053979, 4.819078, 16.431646], [9.167826, 3.324388, 16.62976], [6.985264, 0.279024, 17.125807], [9.15025, 5.938692, 17.461567], [7.003737, 2.801696, 18.082999], [9.133491, 1.299757, 18.33248], [7.022568, 5.39797, 18.957056], [9.143488, 3.852173, 19.220598], [7.000897, 0.778033, 19.828791], [7.439292, 6.40907, 0.160442], [5.298077, 3.334783, 0.766068], [7.414643, 1.79277, 1.027514], [5.305569, 5.878986, 1.651932], [7.430336, 4.388966, 1.898835], [5.292882, 1.246336, 2.541693], [7.459155, 6.919593, 2.856747], [5.269734, 3.847692, 3.361913], [7.388437, 2.363466, 3.556052], [5.369115, 6.374431, 4.267839], [7.385609, 4.732118, 4.580086], [6.154347, 6.050774, 14.589331], [8.388191, 4.347697, 14.260431], [6.157864, 1.229333, 13.556269], [8.298694, 6.886605, 13.354634], [6.223081, 3.839035, 12.87493], [8.319976, 2.348382, 12.520062], [6.20234, 6.359862, 11.910575], [8.33385, 4.859951, 11.653579], [6.180774, 1.803167, 11.032451], [8.324532, 0.259656, 10.762624], [6.202961, 4.335621, 10.170324], [8.318503, 2.808352, 9.865185], [6.195979, 6.900555, 9.26028], [8.337108, 5.343792, 8.996933], [6.198961, 2.280707, 8.361728], [8.332701, 0.785819, 8.108189], [6.203445, 4.794015, 7.52256], [8.304576, 3.322011, 7.16573], [6.204967, 0.250222, 6.672935], [8.357875, 5.887596, 6.469556], [6.096533, 2.826571, 5.752883], [8.244003, 1.046679, 5.428079]]}}, {"cell": "Σ7(21-30) tilt boundary with one Cl", "site": "in place of one Ru, 0.5 Å from site 3, 4 neighbours at 2.33–2.42 Å and the next at 2.77", "energy_from_the_grain_eV": -2.017, "k_mesh": [4, 5, 2], "energy_eV": -513558.30789241986, "stress_GPa": [[-2.4397, 0.1375, 0.1163], [0.1375, -1.6335, 0.8035], [0.1163, 0.8035, -1.2093]], "total_site_moment_bohr_magnetons": 0.0, "start_made_by": "relaxation in the learned potential PET-OMat", "start_angstrom": {"symbols": ["Ru", "Ru", "Ru", "Ru", "Ru", "Ru", "Ru", "Ru", "Ru", "Ru", "Ru", "Ru", "Ru", "Ru", "Ru", "Ru", "Ru", "Ru", "Ru", "Ru", "Ru", "Ru", "Ru", "Ru", "Ru", "Ru", "Ru", "Ru", "Ru", "Ru", "Ru", "Ru", "Ru", "Ru", "Ru", "Ru", "Ru", "Ru", "Ru", "Ru", "Ru", "Ru", "Ru", "Ru", "Ru", "Ru", "Ru", "Ru", "Ru", "Ru", "Ru", "Ru", "Ru", "Ru", "Ru", "Ru", "Ru", "Ru", "Ru", "Ru", "Ru", "Ru", "Ru", "Ru", "Ru", "Cl", "Ru", "Ru", "Ru", "Ru", "Ru", "Ru", "Ru", "Ru", "Ru", "Ru", "Ru", "Ru", "Ru", "Ru", "Ru", "Ru", "Ru", "Ru", "Ru", "Ru", "Ru", "Ru"], "cell": [[8.5232, 0.0, 0.0], [0.0, 7.153318, 0.0], [1.70464, 0.0, 19.963102]], "positions": [[2.79345, 2.483848, 15.387231], [4.826048, 0.792579, 15.717355], [2.808682, 4.825956, 16.425064], [4.920049, 3.334604, 16.623772], [2.733733, 0.288355, 17.111627], [4.903787, 5.950749, 17.452175], [2.75621, 2.816143, 18.071138], [4.889278, 1.313024, 18.32615], [2.780507, 5.416829, 18.94777], [4.897498, 3.8702, 19.213408], [2.765965, 0.796077, 19.811609], [3.197476, 6.420188, 0.157887], [1.066609, 3.352971, 0.759046], [3.178967, 1.808098, 1.01917], [1.058523, 5.911442, 1.646101], [3.181541, 4.402887, 1.917326], [1.074175, 1.278197, 2.497198], [3.231976, 6.938219, 2.853977], [1.030412, 3.923669, 3.37948], [3.132008, 2.386489, 3.57433], [1.176353, 6.447912, 4.237718], [3.15389, 4.718563, 4.607437], [1.870462, 6.038246, 14.591072], [4.115057, 4.345349, 14.249671], [1.882567, 1.214537, 13.55313], [4.016698, 6.876601, 13.353979], [1.944952, 3.821748, 12.864798], [4.040288, 2.331048, 12.525358], [1.920175, 6.346092, 11.906115], [4.051721, 4.840879, 11.649156], [1.901487, 1.786636, 11.028289], [4.042746, 0.240856, 10.761078], [1.919101, 4.316508, 10.157458], [4.038825, 2.792062, 9.859103], [1.916164, 6.87218, 9.256449], [4.046084, 5.331703, 9.000264], [1.911437, 2.257955, 8.365479], [4.030952, 0.768502, 8.105475], [1.926078, 4.786912, 7.492109], [4.013819, 3.298466, 7.149177], [1.925648, 0.226512, 6.647031], [4.092169, 5.917353, 6.463683], [1.836642, 2.805934, 5.75361], [4.051882, 1.127728, 5.428987], [7.056521, 2.484325, 15.386293], [9.087251, 0.791974, 15.71794], [7.072134, 4.825598, 16.42494], [9.182686, 3.336307, 16.625244], [6.995006, 0.287806, 17.113703], [9.165269, 5.950631, 17.449676], [7.020107, 2.814828, 18.067557], [9.150439, 1.314552, 18.327016], [7.038354, 5.414374, 18.947143], [9.161736, 3.868549, 19.231588], [7.018667, 0.796052, 19.817303], [7.457155, 6.426808, 0.144965], [5.309342, 3.353807, 0.749028], [7.441165, 1.799309, 1.023777], [5.336574, 5.894857, 1.649579], [7.463662, 4.391237, 1.860357], [5.304208, 1.292149, 2.517049], [7.490212, 7.007734, 2.810208], [5.265608, 3.850206, 3.314899], [7.449373, 2.362283, 3.557655], [5.36174, 6.461094, 4.249873], [6.905282, 4.805131, 4.857239], [6.132441, 6.037948, 14.591961], [8.378742, 4.345148, 14.248899], [6.143819, 1.214209, 13.553287], [8.278532, 6.875294, 13.351751], [6.208487, 3.821153, 12.868563], [8.302182, 2.329151, 12.526488], [6.183338, 6.345082, 11.907573], [8.314975, 4.83988, 11.642295], [6.16281, 1.78954, 11.029369], [8.302319, 0.240563, 10.75804], [6.179947, 4.319466, 10.16351], [8.304272, 2.780571, 9.858726], [6.17931, 6.867023, 9.252497], [8.327275, 5.324328, 8.985286], [6.169021, 2.255776, 8.369453], [8.304501, 0.729968, 8.086338], [6.170657, 4.773917, 7.569457], [8.296958, 3.27557, 7.22167], [6.190278, 0.266344, 6.656432], [8.331249, 5.859143, 6.404327], [6.164194, 2.766228, 5.735716], [8.338999, 1.096654, 5.412532]]}, "relaxed_by_dft_angstrom": {"symbols": ["Ru", "Ru", "Ru", "Ru", "Ru", "Ru", "Ru", "Ru", "Ru", "Ru", "Ru", "Ru", "Ru", "Ru", "Ru", "Ru", "Ru", "Ru", "Ru", "Ru", "Ru", "Ru", "Ru", "Ru", "Ru", "Ru", "Ru", "Ru", "Ru", "Ru", "Ru", "Ru", "Ru", "Ru", "Ru", "Ru", "Ru", "Ru", "Ru", "Ru", "Ru", "Ru", "Ru", "Ru", "Ru", "Ru", "Ru", "Ru", "Ru", "Ru", "Ru", "Ru", "Ru", "Ru", "Ru", "Ru", "Ru", "Ru", "Ru", "Ru", "Ru", "Ru", "Ru", "Ru", "Ru", "Cl", "Ru", "Ru", "Ru", "Ru", "Ru", "Ru", "Ru", "Ru", "Ru", "Ru", "Ru", "Ru", "Ru", "Ru", "Ru", "Ru", "Ru", "Ru", "Ru", "Ru", "Ru", "Ru"], "cell": [[8.5232, 0.0, 0.0], [0.0, 7.153318, 0.0], [1.70464, 0.0, 19.963102]], "positions": [[2.796857, 2.483667, 15.387156], [4.830069, 0.79735, 15.717891], [2.828084, 4.830712, 16.426202], [4.928173, 3.337872, 16.616523], [2.744863, 0.292248, 17.111331], [4.917204, 5.956028, 17.448428], [2.76902, 2.822555, 18.070758], [4.903704, 1.322304, 18.319297], [2.798705, 5.424355, 18.946238], [4.915616, 3.875909, 19.209861], [2.787427, 0.800035, 19.809078], [3.218589, 6.428098, 0.151479], [1.088566, 3.36099, 0.755751], [3.195894, 1.819137, 1.021291], [1.081368, 5.920293, 1.636551], [3.197042, 4.417754, 1.900073], [1.09727, 1.27731, 2.491085], [3.253753, 6.939795, 2.86735], [1.062418, 3.920668, 3.3736], [3.177066, 2.393683, 3.578573], [1.17707, 6.455855, 4.227618], [3.17876, 4.726641, 4.589123], [1.85653, 6.030398, 14.597762], [4.108509, 4.344498, 14.245784], [1.875877, 1.207017, 13.556542], [4.004985, 6.87041, 13.357978], [1.933274, 3.818208, 12.866988], [4.02638, 2.328917, 12.53003], [1.906016, 6.340409, 11.908777], [4.036504, 4.839182, 11.651407], [1.880865, 1.781211, 11.035159], [4.028136, 0.238094, 10.766551], [1.902613, 4.312114, 10.159649], [4.019165, 2.785364, 9.863008], [1.898046, 6.864379, 9.265727], [4.027431, 5.323553, 9.003779], [1.889783, 2.251176, 8.368149], [4.009889, 0.761537, 8.111442], [1.904219, 4.775383, 7.501532], [3.989198, 3.288629, 7.160501], [1.903227, 0.219628, 6.658182], [4.073467, 5.898796, 6.466766], [1.820287, 2.807186, 5.747724], [4.01358, 1.100089, 5.444054], [7.062812, 2.483502, 15.382655], [9.096539, 0.803153, 15.717134], [7.08359, 4.829704, 16.423062], [9.192786, 3.341439, 16.617144], [7.005167, 0.292779, 17.10852], [9.177284, 5.95543, 17.431877], [7.033345, 2.821524, 18.062157], [9.163821, 1.322862, 18.323461], [7.053458, 5.422697, 18.941481], [9.18174, 3.880333, 19.225933], [7.032272, 0.803981, 19.810416], [7.474704, 6.430963, 0.137472], [5.336231, 3.363784, 0.74083], [7.45921, 1.814539, 1.020377], [5.349779, 5.903752, 1.639186], [7.483627, 4.398079, 1.838074], [5.334891, 1.301, 2.492373], [7.502486, 7.011283, 2.774879], [5.285792, 3.86667, 3.310832], [7.477325, 2.36836, 3.558943], [5.405947, 6.48315, 4.255478], [6.933412, 4.761674, 4.847194], [6.123375, 6.033409, 14.594608], [8.374067, 4.347548, 14.245431], [6.129726, 1.21022, 13.557119], [8.267199, 6.874504, 13.354865], [6.197749, 3.818031, 12.876021], [8.289728, 2.325195, 12.540685], [6.170616, 6.34268, 11.910687], [8.296224, 4.838095, 11.64648], [6.145496, 1.783885, 11.038093], [8.287367, 0.235728, 10.762734], [6.162722, 4.314668, 10.167283], [8.286792, 2.776328, 9.864712], [6.152881, 6.860794, 9.259248], [8.309427, 5.320959, 8.985099], [6.149223, 2.249847, 8.372415], [8.280735, 0.724007, 8.092496], [6.148501, 4.757054, 7.58743], [8.283989, 3.269643, 7.248411], [6.171778, 0.257677, 6.670293], [8.303361, 5.85231, 6.404256], [6.127643, 2.768829, 5.743216], [8.308573, 1.091867, 5.431831]]}}, {"cell": "Σ7(21-30) tilt boundary with one Cl", "site": "in place of one Ru, 0.6 Å from site 1, 5 neighbours at 2.29–2.56 Å and the next at 2.85", "energy_from_the_grain_eV": -1.722, "k_mesh": [4, 5, 2], "energy_eV": -513558.0337975962, "stress_GPa": [[-2.4629, 0.1096, 0.3791], [0.1096, -1.8263, -0.5326], [0.3791, -0.5326, 0.0214]], "total_site_moment_bohr_magnetons": 0.0, "start_made_by": "relaxation in the learned potential PET-OMat", "start_angstrom": {"symbols": ["Ru", "Ru", "Cl", "Ru", "Ru", "Ru", "Ru", "Ru", "Ru", "Ru", "Ru", "Ru", "Ru", "Ru", "Ru", "Ru", "Ru", "Ru", "Ru", "Ru", "Ru", "Ru", "Ru", "Ru", "Ru", "Ru", "Ru", "Ru", "Ru", "Ru", "Ru", "Ru", "Ru", "Ru", "Ru", "Ru", "Ru", "Ru", "Ru", "Ru", "Ru", "Ru", "Ru", "Ru", "Ru", "Ru", "Ru", "Ru", "Ru", "Ru", "Ru", "Ru", "Ru", "Ru", "Ru", "Ru", "Ru", "Ru", "Ru", "Ru", "Ru", "Ru", "Ru", "Ru", "Ru", "Ru", "Ru", "Ru", "Ru", "Ru", "Ru", "Ru", "Ru", "Ru", "Ru", "Ru", "Ru", "Ru", "Ru", "Ru", "Ru", "Ru", "Ru", "Ru", "Ru", "Ru", "Ru", "Ru"], "cell": [[8.5232, 0.0, 0.0], [0.0, 7.153318, 0.0], [1.70464, 0.0, 19.963102]], "positions": [[2.705468, 2.538651, 15.364075], [4.806118, 0.808031, 15.720241], [3.30249, 4.923864, 16.245499], [4.929946, 3.283726, 16.643832], [2.686163, 0.353791, 17.114992], [4.898711, 5.996132, 17.496079], [2.718426, 2.7825, 18.110792], [4.870472, 1.315142, 18.347865], [2.730762, 5.413205, 18.983358], [4.859857, 3.868213, 19.230174], [2.729503, 0.804375, 19.812595], [3.171907, 6.420623, 0.177288], [1.027871, 3.346412, 0.770088], [3.152763, 1.798855, 1.041941], [1.040253, 5.893908, 1.629415], [3.174109, 4.389915, 1.922137], [1.032969, 1.255122, 2.535591], [3.197661, 6.914603, 2.874118], [1.01372, 3.864684, 3.370986], [3.133225, 2.369145, 3.573986], [1.114742, 6.397324, 4.259582], [3.132368, 4.707131, 4.611713], [1.839443, 6.049432, 14.69598], [4.140818, 4.318901, 14.185935], [1.910942, 1.18906, 13.582795], [4.027013, 6.866953, 13.360731], [1.946935, 3.804994, 12.859114], [4.050299, 2.317063, 12.497108], [1.927441, 6.335525, 11.915787], [4.05548, 4.835772, 11.633891], [1.905665, 1.783247, 11.037068], [4.046151, 0.236547, 10.755625], [1.924917, 4.324716, 10.145083], [4.043565, 2.796141, 9.85024], [1.92039, 6.878993, 9.25492], [4.062233, 5.335163, 8.973382], [1.909174, 2.279193, 8.360653], [4.037007, 0.778104, 8.0989], [1.921002, 4.798886, 7.486497], [4.012587, 3.307148, 7.144244], [1.935572, 0.258243, 6.647626], [4.082299, 5.92084, 6.446691], [1.838158, 2.804232, 5.749781], [4.070563, 1.114959, 5.410647], [7.038013, 2.486049, 15.39036], [9.035406, 0.786421, 15.737946], [7.038868, 4.832186, 16.423364], [9.137224, 3.353073, 16.635946], [6.973287, 0.293981, 17.12999], [9.127828, 5.957357, 17.438567], [6.995558, 2.82227, 18.090212], [9.100892, 1.317996, 18.346692], [7.012514, 5.411711, 18.961435], [9.14024, 3.871146, 19.216646], [6.99891, 0.793151, 19.843178], [7.423606, 6.422694, 0.168999], [5.295399, 3.349303, 0.770472], [7.411515, 1.800261, 1.044656], [5.305814, 5.893236, 1.661222], [7.432965, 4.38978, 1.924931], [5.294419, 1.255479, 2.542557], [7.466299, 6.916682, 2.871028], [5.274215, 3.860329, 3.373799], [7.400884, 2.370808, 3.574675], [5.376612, 6.39857, 4.264265], [7.394663, 4.708594, 4.61174], [6.155633, 6.053847, 14.574202], [8.376578, 4.335784, 14.253232], [6.14906, 1.219387, 13.548284], [8.302325, 6.87202, 13.359341], [6.217922, 3.819529, 12.842339], [8.314631, 2.32144, 12.526509], [6.196322, 6.34797, 11.900388], [8.326019, 4.837099, 11.638881], [6.172425, 1.787375, 11.016455], [8.312616, 0.240865, 10.75896], [6.186158, 4.326765, 10.145695], [8.309023, 2.797469, 9.854023], [6.182887, 6.88141, 9.245081], [8.322811, 5.334827, 8.979506], [6.171022, 2.280208, 8.357185], [8.302193, 0.778364, 8.099124], [6.183403, 4.798958, 7.481183], [8.274881, 3.306883, 7.148779], [6.198127, 0.258429, 6.647414], [8.346485, 5.919074, 6.448031], [6.103094, 2.802897, 5.748801], [8.333003, 1.112222, 5.410462]]}, "relaxed_by_dft_angstrom": {"symbols": ["Ru", "Ru", "Cl", "Ru", "Ru", "Ru", "Ru", "Ru", "Ru", "Ru", "Ru", "Ru", "Ru", "Ru", "Ru", "Ru", "Ru", "Ru", "Ru", "Ru", "Ru", "Ru", "Ru", "Ru", "Ru", "Ru", "Ru", "Ru", "Ru", "Ru", "Ru", "Ru", "Ru", "Ru", "Ru", "Ru", "Ru", "Ru", "Ru", "Ru", "Ru", "Ru", "Ru", "Ru", "Ru", "Ru", "Ru", "Ru", "Ru", "Ru", "Ru", "Ru", "Ru", "Ru", "Ru", "Ru", "Ru", "Ru", "Ru", "Ru", "Ru", "Ru", "Ru", "Ru", "Ru", "Ru", "Ru", "Ru", "Ru", "Ru", "Ru", "Ru", "Ru", "Ru", "Ru", "Ru", "Ru", "Ru", "Ru", "Ru", "Ru", "Ru", "Ru", "Ru", "Ru", "Ru", "Ru", "Ru"], "cell": [[8.5232, 0.0, 0.0], [0.0, 7.153318, 0.0], [1.70464, 0.0, 19.963102]], "positions": [[2.66407, 2.558198, 15.385566], [4.791164, 0.797352, 15.71173], [3.30921, 4.884568, 16.234944], [4.92368, 3.264131, 16.640861], [2.668698, 0.366095, 17.124399], [4.866903, 5.993167, 17.509617], [2.706758, 2.78144, 18.120033], [4.849491, 1.30291, 18.346708], [2.71847, 5.414312, 18.988418], [4.860576, 3.871197, 19.230292], [2.720474, 0.812137, 19.816237], [3.162807, 6.421519, 0.181735], [1.029827, 3.354606, 0.767662], [3.146107, 1.801523, 1.046585], [1.032691, 5.889465, 1.625938], [3.172361, 4.392224, 1.922136], [1.025147, 1.257426, 2.547699], [3.191792, 6.91451, 2.878191], [1.011975, 3.863652, 3.373995], [3.133283, 2.372385, 3.575379], [1.110394, 6.396759, 4.258724], [3.129698, 4.711499, 4.611748], [1.855697, 6.066914, 14.715596], [4.149299, 4.319917, 14.175482], [1.920058, 1.195443, 13.589384], [4.031591, 6.866899, 13.358906], [1.9581, 3.816264, 12.840562], [4.061846, 2.315098, 12.487218], [1.937958, 6.336832, 11.907814], [4.069277, 4.833111, 11.624838], [1.917068, 1.776669, 11.038222], [4.058738, 0.233534, 10.749975], [1.934602, 4.325468, 10.144001], [4.051486, 2.793427, 9.845233], [1.928572, 6.87928, 9.255248], [4.069884, 5.333245, 8.971092], [1.915513, 2.274911, 8.358259], [4.043872, 0.775339, 8.096999], [1.926204, 4.796637, 7.48026], [4.017925, 3.304542, 7.140196], [1.93955, 0.254166, 6.645479], [4.095381, 5.918262, 6.447879], [1.841983, 2.800128, 5.748893], [4.068481, 1.114228, 5.413059], [7.013139, 2.493584, 15.395622], [9.03048, 0.800051, 15.738511], [7.023052, 4.847627, 16.419264], [9.106732, 3.365318, 16.652925], [6.961013, 0.302102, 17.129755], [9.115931, 5.954846, 17.441598], [6.989588, 2.825418, 18.105339], [9.091082, 1.316172, 18.349668], [7.00498, 5.418273, 18.96021], [9.132577, 3.869991, 19.224522], [6.993355, 0.793314, 19.844295], [7.415886, 6.424005, 0.177531], [5.288321, 3.347409, 0.773658], [7.403718, 1.808465, 1.046734], [5.297833, 5.890591, 1.66534], [7.427398, 4.391708, 1.923477], [5.288608, 1.256466, 2.543746], [7.462461, 6.913653, 2.873441], [5.270789, 3.861423, 3.377498], [7.39365, 2.372875, 3.576593], [5.371815, 6.399259, 4.261398], [7.394645, 4.710912, 4.609346], [6.168895, 6.047865, 14.55474], [8.407361, 4.327505, 14.252035], [6.162278, 1.223257, 13.541458], [8.309845, 6.862994, 13.361352], [6.232637, 3.820675, 12.847392], [8.329071, 2.324544, 12.516736], [6.206375, 6.344257, 11.888003], [8.336059, 4.836524, 11.634233], [6.1784, 1.783547, 11.012848], [8.324508, 0.239604, 10.757288], [6.197746, 4.323809, 10.141225], [8.317885, 2.79417, 9.851589], [6.191457, 6.879412, 9.241995], [8.331574, 5.332724, 8.979278], [6.178325, 2.277615, 8.354019], [8.308663, 0.775085, 8.098299], [6.190354, 4.796994, 7.480121], [8.281044, 3.306709, 7.149587], [6.202052, 0.258631, 6.643226], [8.354468, 5.916907, 6.448348], [6.108495, 2.801018, 5.749049], [8.335697, 1.114669, 5.409115]]}}, {"cell": "clean (11-22) twin boundary", "k_mesh": [5, 5, 2], "energy_eV": -471251.61963105586, "stress_GPa": [[1.8758, 0.0, -0.0], [0.0, 1.0378, 0.0626], [-0.0, 0.0626, -0.0302]], "total_site_moment_bohr_magnetons": 0.0, "start_made_by": "relaxation in the learned potential PET-OMat", "start_angstrom": {"symbols": ["Ru", "Ru", "Ru", "Ru", "Ru", "Ru", "Ru", "Ru", "Ru", "Ru", "Ru", "Ru", "Ru", "Ru", "Ru", "Ru", "Ru", "Ru", "Ru", "Ru", "Ru", "Ru", "Ru", "Ru", "Ru", "Ru", "Ru", "Ru", "Ru", "Ru", "Ru", "Ru", "Ru", "Ru", "Ru", "Ru", "Ru", "Ru", "Ru", "Ru", "Ru", "Ru", "Ru", "Ru", "Ru", "Ru", "Ru", "Ru", "Ru", "Ru", "Ru", "Ru", "Ru", "Ru", "Ru", "Ru", "Ru", "Ru", "Ru", "Ru", "Ru", "Ru", "Ru", "Ru", "Ru", "Ru", "Ru", "Ru", "Ru", "Ru", "Ru", "Ru", "Ru", "Ru", "Ru", "Ru", "Ru", "Ru", "Ru", "Ru"], "cell": [[4.682946, 5.046903, -0.0], [-4.682946, 5.046903, -0.0], [0.0, -1.429956, 23.09771]], "positions": [[1.936356, 5.600171, 18.012226], [-1.932537, 3.076719, 18.012226], [-0.398132, -0.16113, 19.093845], [0.40195, 2.362321, 19.093845], [1.94678, 4.169196, 20.263036], [-1.942961, 1.645745, 20.263036], [-0.384989, 3.447389, 21.38852], [0.388808, 0.923937, 21.38852], [-2.73082, 2.715819, 22.542495], [2.734638, 5.239271, 22.542495], [-0.389347, 8.474634, 0.574299], [0.393165, 5.951182, 0.574299], [1.956483, 2.696162, 1.728274], [-1.952665, 5.219613, 1.728274], [-0.394693, 7.021257, 2.853759], [-4.284434, 4.497806, 2.853759], [-2.739604, 6.30468, 4.02295], [2.743423, 3.781229, 4.02295], [-0.405117, 5.590282, 5.104569], [0.408935, 8.113734, 5.104569], [-0.401537, 6.307587, 16.762403], [0.405355, 3.784136, 16.762403], [1.936608, 5.595296, 15.511534], [2.750156, 3.071845, 15.511534], [-0.398147, 4.881123, 14.43096], [0.401965, 2.357672, 14.43096], [1.9464, 4.161735, 13.259635], [-1.942581, 1.638284, 13.259635], [-0.386938, 3.440941, 12.138965], [0.390757, 5.964393, 12.138965], [1.954535, 2.702609, 10.977829], [2.73223, 5.22606, 10.977829], [-0.395073, 1.981815, 9.85716], [0.398891, 4.505266, 9.85716], [1.943326, 6.30933, 8.685835], [2.743438, 3.785878, 8.685835], [-0.404865, 5.595157, 7.605261], [0.408683, 3.071705, 7.605261], [1.939936, 4.882866, 6.354392], [-1.936118, 7.406317, 6.354392], [-2.74659, 5.600171, 18.012226], [2.750408, 3.076719, 18.012226], [-0.398132, 4.885773, 19.093845], [0.40195, 7.409224, 19.093845], [-2.736166, 4.169196, 20.263036], [-1.942961, 6.692647, 20.263036], [4.297956, 3.447389, 21.38852], [0.388808, 5.97084, 21.38852], [1.952126, 2.715819, 22.542495], [-1.948308, 5.239271, 22.542495], [-0.389347, 3.427731, 0.574299], [0.393165, 0.904279, 0.574299], [1.956483, 7.743064, 1.728274], [2.730281, 5.219613, 1.728274], [-0.394693, 1.974354, 2.853759], [0.398511, 4.497806, 2.853759], [1.943341, 6.30468, 4.02295], [-1.939523, 3.781229, 4.02295], [-0.405117, 0.54338, 5.104569], [0.408935, 3.066831, 5.104569], [-0.401537, 1.260684, 16.762403], [-4.277591, 3.784136, 16.762403], [-2.746338, 5.595296, 15.511534], [-1.93279, 3.071845, 15.511534], [-0.398147, -0.16578, 14.43096], [0.401965, 7.404574, 14.43096], [-2.736546, 4.161735, 13.259635], [-1.942581, 6.685187, 13.259635], [-0.386938, 8.487844, 12.138965], [0.390757, 0.91749, 12.138965], [-2.728411, 2.702609, 10.977829], [-1.950716, 5.22606, 10.977829], [-0.395073, 7.028718, 9.85716], [-4.284054, 4.505266, 9.85716], [-2.73962, 6.30933, 8.685835], [-1.939508, 3.785878, 8.685835], [-0.404865, 0.548254, 7.605261], [0.408683, 8.118608, 7.605261], [-2.743009, 4.882866, 6.354392], [-1.936118, 2.359414, 6.354392]]}, "relaxed_by_dft_angstrom": {"symbols": ["Ru", "Ru", "Ru", "Ru", "Ru", "Ru", "Ru", "Ru", "Ru", "Ru", "Ru", "Ru", "Ru", "Ru", "Ru", "Ru", "Ru", "Ru", "Ru", "Ru", "Ru", "Ru", "Ru", "Ru", "Ru", "Ru", "Ru", "Ru", "Ru", "Ru", "Ru", "Ru", "Ru", "Ru", "Ru", "Ru", "Ru", "Ru", "Ru", "Ru", "Ru", "Ru", "Ru", "Ru", "Ru", "Ru", "Ru", "Ru", "Ru", "Ru", "Ru", "Ru", "Ru", "Ru", "Ru", "Ru", "Ru", "Ru", "Ru", "Ru", "Ru", "Ru", "Ru", "Ru", "Ru", "Ru", "Ru", "Ru", "Ru", "Ru", "Ru", "Ru", "Ru", "Ru", "Ru", "Ru", "Ru", "Ru", "Ru", "Ru"], "cell": [[4.682946, 5.046903, 0.0], [-4.682946, 5.046903, 0.0], [0.0, -1.429956, 23.09771]], "positions": [[1.939258, 5.599033, 18.01309], [-1.93544, 3.075581, 18.01309], [-0.406529, -0.155664, 19.085657], [0.410347, 2.367787, 19.085657], [1.948109, 4.169616, 20.267463], [-1.94429, 1.646165, 20.267463], [-0.388038, 3.449269, 21.385978], [0.391856, 0.925818, 21.385978], [-2.73107, 2.711311, 22.546359], [2.734889, 5.234763, 22.546359], [-0.389597, 8.479142, 0.570435], [0.393416, 5.95569, 0.570435], [1.953435, 2.694281, 1.730817], [-1.949617, 5.217732, 1.730817], [-0.393364, 7.020837, 2.849332], [-4.285763, 4.497385, 2.849332], [-2.748002, 6.299214, 4.031138], [2.75182, 3.775763, 4.031138], [-0.402215, 5.59142, 5.103704], [0.406033, 8.114872, 5.103704], [-0.407131, 6.328487, 16.761617], [0.41095, 3.805036, 16.761617], [1.941139, 5.592477, 15.512982], [2.745625, 3.069026, 15.512982], [-0.407214, 4.881771, 14.439165], [0.411032, 2.35832, 14.439165], [1.949992, 4.158378, 13.253565], [-1.946174, 1.634926, 13.253565], [-0.389799, 3.446224, 12.144681], [0.393618, 5.969675, 12.144681], [1.951674, 2.697327, 10.972114], [2.735091, 5.220778, 10.972114], [-0.391481, 1.985172, 9.86323], [0.395299, 4.508624, 9.86323], [1.934259, 6.308682, 8.67763], [2.752505, 3.78523, 8.67763], [-0.400334, 5.597976, 7.603812], [0.404152, 3.074524, 7.603812], [1.934342, 4.861966, 6.355178], [-1.930523, 7.385417, 6.355178], [-2.743688, 5.599033, 18.01309], [2.747506, 3.075581, 18.01309], [-0.406529, 4.891239, 19.085657], [0.410347, 7.41469, 19.085657], [-2.734837, 4.169616, 20.267463], [-1.94429, 6.693068, 20.267463], [4.294908, 3.449269, 21.385978], [0.391856, 5.972721, 21.385978], [1.951876, 2.711311, 22.546359], [-1.948057, 5.234763, 22.546359], [-0.389597, 3.432239, 0.570435], [0.393416, 0.908787, 0.570435], [1.953435, 7.741184, 1.730817], [2.733329, 5.217732, 1.730817], [-0.393364, 1.973934, 2.849332], [0.397183, 4.497385, 2.849332], [1.934944, 6.299214, 4.031138], [-1.931126, 3.775763, 4.031138], [-0.402215, 0.544517, 5.103704], [0.406033, 3.067969, 5.103704], [-0.407131, 1.281584, 16.761617], [-4.271996, 3.805036, 16.761617], [-2.741807, 5.592477, 15.512982], [-1.937321, 3.069026, 15.512982], [-0.407214, -0.165132, 14.439165], [0.411032, 7.405223, 14.439165], [-2.732954, 4.158378, 13.253565], [-1.946174, 6.681829, 13.253565], [-0.389799, 8.493127, 12.144681], [0.393618, 0.922772, 12.144681], [-2.731272, 2.697327, 10.972114], [-1.947855, 5.220778, 10.972114], [-0.391481, 7.032075, 9.86323], [-4.287647, 4.508624, 9.86323], [-2.748687, 6.308682, 8.67763], [-1.930441, 3.78523, 8.67763], [-0.400334, 0.551073, 7.603812], [0.404152, 8.121427, 7.603812], [-2.748604, 4.861966, 6.355178], [-1.930523, 2.338514, 6.355178]]}}, {"cell": "(11-22) twin boundary with one Cl", "site": "in place of one Ru, 0.6 Å from site 1, with like sites only 2.50 Å apart, 4 neighbours at 2.30–2.48 Å and the next at 2.80", "energy_from_the_grain_eV": -1.08, "k_mesh": [5, 5, 2], "energy_eV": -466441.6535683399, "stress_GPa": [[0.7708, -0.022, -0.343], [-0.022, 0.1497, 0.2566], [-0.343, 0.2566, -1.0312]], "total_site_moment_bohr_magnetons": 0.0, "start_made_by": "relaxation in the learned potential PET-OMat", "start_angstrom": {"symbols": ["Ru", "Ru", "Ru", "Ru", "Ru", "Ru", "Ru", "Ru", "Ru", "Ru", "Ru", "Ru", "Ru", "Ru", "Ru", "Ru", "Ru", "Ru", "Ru", "Ru", "Ru", "Ru", "Ru", "Ru", "Ru", "Ru", "Ru", "Ru", "Ru", "Ru", "Ru", "Ru", "Ru", "Ru", "Ru", "Ru", "Ru", "Ru", "Ru", "Ru", "Ru", "Ru", "Ru", "Ru", "Ru", "Ru", "Ru", "Ru", "Ru", "Ru", "Ru", "Ru", "Ru", "Ru", "Ru", "Ru", "Ru", "Ru", "Ru", "Ru", "Ru", "Ru", "Ru", "Ru", "Ru", "Ru", "Ru", "Ru", "Ru", "Ru", "Ru", "Ru", "Ru", "Ru", "Ru", "Ru", "Cl", "Ru", "Ru", "Ru"], "cell": [[4.682946, 5.046903, 0.0], [-4.682946, 5.046903, 0.0], [0.0, -1.429956, 23.09771]], "positions": [[1.935928, 5.600204, 18.023297], [-1.937312, 3.076907, 18.022312], [-0.410324, -0.153763, 19.094025], [0.406464, 2.368752, 19.092919], [1.941602, 4.171981, 20.273497], [-1.950298, 1.648984, 20.273483], [-0.396329, 3.452955, 21.390021], [0.383477, 0.928584, 21.391238], [-2.740455, 2.714713, 22.549437], [2.72445, 5.237537, 22.549231], [-0.400024, 8.483559, 0.573671], [0.381036, 5.959682, 0.573696], [1.940264, 2.698598, 1.731176], [-1.963927, 5.221382, 1.730793], [-0.409494, 7.026826, 2.851186], [-4.302152, 4.502745, 2.853114], [-2.752287, 6.31265, 4.023976], [2.727821, 3.772367, 4.030994], [-0.410419, 5.601522, 5.102169], [0.402128, 8.113334, 5.111449], [-0.406176, 6.327685, 16.772901], [0.411508, 3.802501, 16.772041], [1.946169, 5.586275, 15.526703], [2.74945, 3.065096, 15.525732], [-0.403073, 4.8776, 14.452797], [0.415871, 2.354865, 14.454607], [1.958253, 4.154735, 13.267989], [-1.939253, 1.625847, 13.273885], [-0.373891, 3.431639, 12.150733], [0.400324, 5.960644, 12.163833], [1.967684, 2.6884, 10.981766], [2.748376, 5.220099, 10.971662], [-0.393775, 2.004838, 9.93392], [0.40656, 4.502145, 9.88464], [1.925375, 6.304868, 8.703452], [2.767185, 3.776986, 8.6946], [-0.391736, 5.58645, 7.625793], [0.394544, 3.084754, 7.61593], [1.883643, 4.861977, 6.32529], [-1.911001, 7.42082, 6.368075], [-2.746961, 5.600178, 18.022857], [2.745846, 3.076996, 18.022201], [-0.4104, 4.89304, 19.094261], [0.406146, 7.415408, 19.092956], [-2.741699, 4.171916, 20.273577], [-1.950537, 6.69537, 20.273484], [4.286458, 3.452064, 21.390687], [0.383781, 5.976031, 21.391321], [1.940615, 2.71466, 22.54804], [-1.957918, 5.238565, 22.549044], [-0.401879, 3.436026, 0.571986], [0.381281, 0.912333, 0.572066], [1.939293, 7.747128, 1.72831], [2.718951, 5.219799, 1.726003], [-0.4069, 1.976108, 2.847577], [0.382469, 4.499979, 2.847878], [1.928736, 6.29638, 4.030389], [-1.944305, 3.787445, 4.018914], [-0.448981, 0.549749, 5.080207], [0.377274, 3.077473, 5.09546], [-0.406203, 1.279767, 16.774517], [-4.270744, 3.803412, 16.772733], [-2.735549, 5.58914, 15.524949], [-1.932424, 3.064663, 15.524676], [-0.401768, -0.170415, 14.452751], [0.416686, 7.399014, 14.454582], [-2.722303, 4.152486, 13.272428], [-1.937704, 6.681541, 13.262097], [-0.382238, 8.489533, 12.161644], [0.406636, 0.910276, 12.174318], [-2.723638, 2.690473, 10.997307], [-1.932065, 5.209357, 11.000961], [-0.381332, 7.019893, 9.864627], [-4.288746, 4.472763, 9.897587], [-2.682324, 6.319586, 8.744741], [-1.931522, 3.765922, 8.700264], [0.066097, 0.745833, 7.306345], [0.421004, 8.082662, 7.640579], [-2.681958, 4.859808, 6.324885], [-1.990492, 2.343911, 6.326578]]}, "relaxed_by_dft_angstrom": {"symbols": ["Ru", "Ru", "Ru", "Ru", "Ru", "Ru", "Ru", "Ru", "Ru", "Ru", "Ru", "Ru", "Ru", "Ru", "Ru", "Ru", "Ru", "Ru", "Ru", "Ru", "Ru", "Ru", "Ru", "Ru", "Ru", "Ru", "Ru", "Ru", "Ru", "Ru", "Ru", "Ru", "Ru", "Ru", "Ru", "Ru", "Ru", "Ru", "Ru", "Ru", "Ru", "Ru", "Ru", "Ru", "Ru", "Ru", "Ru", "Ru", "Ru", "Ru", "Ru", "Ru", "Ru", "Ru", "Ru", "Ru", "Ru", "Ru", "Ru", "Ru", "Ru", "Ru", "Ru", "Ru", "Ru", "Ru", "Ru", "Ru", "Ru", "Ru", "Ru", "Ru", "Ru", "Ru", "Ru", "Ru", "Cl", "Ru", "Ru", "Ru"], "cell": [[4.682946, 5.046903, 0.0], [-4.682946, 5.046903, 0.0], [0.0, -1.429956, 23.09771]], "positions": [[1.937497, 5.597615, 18.021272], [-1.937482, 3.07591, 18.023809], [-0.411858, -0.155666, 19.093702], [0.406482, 2.36723, 19.092706], [1.942375, 4.17067, 20.272368], [-1.952832, 1.647854, 20.272887], [-0.396429, 3.451592, 21.388286], [0.383241, 0.927673, 21.39181], [-2.740681, 2.713584, 22.549823], [2.72531, 5.233504, 22.545884], [-0.399983, 8.481283, 0.571566], [0.379252, 5.959648, 0.573471], [1.941897, 2.698325, 1.728219], [-1.965104, 5.218637, 1.727752], [-0.41321, 7.03081, 2.851158], [-4.304566, 4.510986, 2.857404], [-2.741679, 6.313298, 4.020544], [2.72179, 3.768334, 4.024047], [-0.406692, 5.595891, 5.096768], [0.401507, 8.113926, 5.110449], [-0.405134, 6.327494, 16.772114], [0.409258, 3.802665, 16.77314], [1.94664, 5.586939, 15.527094], [2.750649, 3.066396, 15.52394], [-0.403181, 4.875682, 14.458657], [0.414418, 2.355531, 14.456337], [1.955438, 4.152664, 13.273353], [-1.937936, 1.621963, 13.276394], [-0.369894, 3.43651, 12.142428], [0.39783, 5.962715, 12.163927], [1.969519, 2.685458, 10.989032], [2.74635, 5.226927, 10.974782], [-0.401692, 2.006267, 9.942832], [0.412227, 4.504287, 9.881871], [1.935528, 6.296973, 8.709803], [2.753587, 3.767182, 8.706222], [-0.385614, 5.589578, 7.617873], [0.404907, 3.08457, 7.62152], [1.892478, 4.87306, 6.324482], [-1.907129, 7.426165, 6.375533], [-2.747175, 5.597397, 18.021747], [2.744208, 3.073959, 18.021179], [-0.410672, 4.891384, 19.095353], [0.405729, 7.413374, 19.092481], [-2.741435, 4.170594, 20.273107], [-1.952168, 6.692893, 20.272531], [4.287513, 3.451184, 21.390825], [0.384534, 5.974432, 21.390475], [1.938402, 2.71344, 22.546582], [-1.957272, 5.238599, 22.547464], [-0.402962, 3.434526, 0.570955], [0.383103, 0.909788, 0.571439], [1.938192, 7.739972, 1.721993], [2.718319, 5.218177, 1.728357], [-0.409213, 1.974201, 2.841047], [0.382628, 4.49677, 2.844861], [1.925965, 6.299716, 4.02966], [-1.943651, 3.791361, 4.015354], [-0.465112, 0.545643, 5.078349], [0.369971, 3.071635, 5.098251], [-0.405177, 1.279678, 16.774184], [-4.272174, 3.801478, 16.775029], [-2.738027, 5.589641, 15.525073], [-1.933346, 3.068181, 15.524929], [-0.40223, -0.161752, 14.450789], [0.415787, 7.402173, 14.456303], [-2.721798, 4.153506, 13.272439], [-1.936802, 6.686932, 13.264271], [-0.382758, 8.490154, 12.162459], [0.406901, 0.9084, 12.173839], [-2.7255, 2.687235, 11.00186], [-1.932045, 5.208604, 10.999762], [-0.385152, 7.027308, 9.860102], [-4.296392, 4.477856, 9.896247], [-2.668847, 6.32713, 8.747498], [-1.939671, 3.770007, 8.69438], [0.072181, 0.743038, 7.302881], [0.437298, 8.072943, 7.64994], [-2.671652, 4.863483, 6.325018], [-1.999714, 2.358845, 6.329549]]}}, {"cell": "(11-22) twin boundary with one Cl", "site": "in place of one Ru, 0.6 Å from site 3, with like sites only 2.65 Å apart, 3 neighbours at 2.34–2.39 Å and the next at 2.63", "energy_from_the_grain_eV": -0.83, "k_mesh": [5, 5, 2], "energy_eV": -466441.39953623986, "stress_GPa": [[0.8008, -0.0172, 0.0093], [-0.0172, -0.1293, 0.0657], [0.0093, 0.0657, -1.298]], "total_site_moment_bohr_magnetons": 0.0, "start_made_by": "relaxation in the learned potential PET-OMat", "start_angstrom": {"symbols": ["Ru", "Ru", "Ru", "Ru", "Ru", "Ru", "Ru", "Ru", "Ru", "Ru", "Ru", "Ru", "Ru", "Ru", "Ru", "Ru", "Ru", "Ru", "Ru", "Ru", "Ru", "Ru", "Ru", "Ru", "Ru", "Ru", "Ru", "Ru", "Ru", "Ru", "Ru", "Ru", "Ru", "Ru", "Ru", "Ru", "Ru", "Ru", "Ru", "Ru", "Ru", "Ru", "Ru", "Ru", "Ru", "Ru", "Ru", "Ru", "Ru", "Ru", "Ru", "Ru", "Ru", "Ru", "Ru", "Ru", "Ru", "Ru", "Ru", "Ru", "Ru", "Cl", "Ru", "Ru", "Ru", "Ru", "Ru", "Ru", "Ru", "Ru", "Ru", "Ru", "Ru", "Ru", "Ru", "Ru", "Ru", "Ru", "Ru", "Ru"], "cell": [[4.682946, 5.046903, 0.0], [-4.682946, 5.046903, 0.0], [0.0, -1.429956, 23.09771]], "positions": [[1.964472, 5.571665, 18.029095], [-1.887822, 3.078612, 18.062543], [-0.419836, -0.119104, 19.127482], [0.414619, 2.376738, 19.090059], [1.943906, 4.178555, 20.294422], [-1.942232, 1.655444, 20.28845], [-0.387342, 3.464121, 21.405956], [0.392655, 0.940107, 21.406519], [-2.729367, 2.724769, 22.563719], [2.73278, 5.245559, 22.566214], [-0.389122, 8.488978, 0.584177], [0.395158, 5.965721, 0.585147], [1.953193, 2.704247, 1.742849], [-1.949863, 5.228775, 1.742799], [-0.393876, 7.031069, 2.858122], [-4.28598, 4.507241, 2.858564], [-2.748578, 6.309015, 4.038268], [2.751499, 3.78555, 4.038697], [-0.40154, 5.601064, 5.108684], [0.404967, 8.124243, 5.108664], [-0.411983, 6.314043, 16.764866], [0.390256, 3.803902, 16.765177], [1.966826, 5.564023, 15.507679], [2.68223, 3.059766, 15.507503], [-0.399666, 4.888995, 14.427952], [0.413362, 2.364056, 14.444019], [1.94527, 4.164895, 13.236164], [-1.944816, 1.640804, 13.242549], [-0.389506, 3.458388, 12.134488], [0.389962, 5.986573, 12.148277], [1.950568, 2.70216, 10.969597], [2.732609, 5.229241, 10.962404], [-0.392153, 1.994089, 9.858286], [0.396619, 4.515434, 9.858599], [1.93345, 6.316497, 8.67588], [2.751503, 3.792538, 8.675511], [-0.400429, 5.606226, 7.605402], [0.403776, 3.082494, 7.603879], [1.934397, 4.870383, 6.35723], [-1.931002, 7.392886, 6.35795], [-2.747556, 5.633669, 18.024571], [2.685936, 3.0686, 18.025771], [-0.398893, 4.900845, 19.106465], [0.400247, 7.401283, 19.154291], [-2.735361, 4.181159, 20.274716], [-1.938326, 6.702564, 20.285019], [4.29159, 3.466644, 21.410703], [0.388729, 5.99247, 21.392214], [1.951361, 2.718164, 22.558515], [-1.94972, 5.244572, 22.559767], [-0.390089, 3.443428, 0.585006], [0.393284, 0.919855, 0.583491], [1.95272, 7.751431, 1.742535], [2.732169, 5.227143, 1.742445], [-0.394006, 1.983619, 2.858939], [0.396713, 4.506828, 2.858535], [1.93437, 6.308838, 4.038747], [-1.931691, 3.785803, 4.03894], [-0.401787, 0.553967, 5.108195], [0.404951, 3.077305, 5.108775], [-0.396852, 1.285956, 16.766828], [-3.9232, 3.30318, 16.772089], [-2.746195, 5.626681, 15.510413], [-1.89116, 3.070204, 15.473817], [-0.420003, -0.133361, 14.40959], [0.400659, 7.388149, 14.377909], [-2.734054, 4.166716, 13.256707], [-1.940904, 6.687778, 13.244094], [-0.393702, 8.508447, 12.128694], [0.393987, 0.933901, 12.134535], [-2.729905, 2.708834, 10.964428], [-1.949793, 5.227828, 10.969012], [-0.391273, 7.039737, 9.859051], [-4.288306, 4.516561, 9.859876], [-2.748982, 6.316422, 8.675742], [-1.930541, 3.793909, 8.675332], [-0.400419, 0.559131, 7.6045], [0.403919, 8.129566, 7.603778], [-2.748758, 4.870458, 6.357963], [-1.93123, 2.346116, 6.35773]]}, "relaxed_by_dft_angstrom": {"symbols": ["Ru", "Ru", "Ru", "Ru", "Ru", "Ru", "Ru", "Ru", "Ru", "Ru", "Ru", "Ru", "Ru", "Ru", "Ru", "Ru", "Ru", "Ru", "Ru", "Ru", "Ru", "Ru", "Ru", "Ru", "Ru", "Ru", "Ru", "Ru", "Ru", "Ru", "Ru", "Ru", "Ru", "Ru", "Ru", "Ru", "Ru", "Ru", "Ru", "Ru", "Ru", "Ru", "Ru", "Ru", "Ru", "Ru", "Ru", "Ru", "Ru", "Ru", "Ru", "Ru", "Ru", "Ru", "Ru", "Ru", "Ru", "Ru", "Ru", "Ru", "Ru", "Cl", "Ru", "Ru", "Ru", "Ru", "Ru", "Ru", "Ru", "Ru", "Ru", "Ru", "Ru", "Ru", "Ru", "Ru", "Ru", "Ru", "Ru", "Ru"], "cell": [[4.682946, 5.046903, 0.0], [-4.682946, 5.046903, 0.0], [0.0, -1.429956, 23.09771]], "positions": [[1.957501, 5.577034, 18.023837], [-1.883837, 3.071425, 18.071073], [-0.41846, -0.119001, 19.123759], [0.414503, 2.35652, 19.08241], [1.946874, 4.175953, 20.284806], [-1.942543, 1.649472, 20.289735], [-0.391314, 3.461956, 21.405062], [0.390094, 0.937559, 21.409828], [-2.729419, 2.729868, 22.565329], [2.732004, 5.245881, 22.565278], [-0.38931, 8.48979, 0.586436], [0.392677, 5.966562, 0.588864], [1.951569, 2.70429, 1.741565], [-1.950584, 5.230035, 1.744208], [-0.393605, 7.031947, 2.860106], [-4.287166, 4.507404, 2.858821], [-2.749822, 6.304919, 4.036197], [2.7489, 3.78418, 4.038281], [-0.402886, 5.599925, 5.112079], [0.403699, 8.1232, 5.10898], [-0.382659, 6.34715, 16.76729], [0.366948, 3.817425, 16.766769], [1.960535, 5.569332, 15.511996], [2.681427, 3.066262, 15.516784], [-0.400296, 4.887041, 14.419476], [0.414905, 2.347241, 14.453267], [1.948441, 4.162753, 13.245415], [-1.943107, 1.635775, 13.240489], [-0.393618, 3.457485, 12.135006], [0.392384, 5.977975, 12.15076], [1.946585, 2.69833, 10.971538], [2.730983, 5.2317, 10.962492], [-0.395344, 1.994759, 9.854078], [0.395218, 4.519201, 9.856228], [1.932283, 6.312147, 8.677259], [2.751442, 3.794959, 8.675558], [-0.402679, 5.606352, 7.603737], [0.40217, 3.082518, 7.604126], [1.934214, 4.869865, 6.357544], [-1.933777, 7.394302, 6.358295], [-2.733657, 5.635528, 18.021077], [2.681566, 3.074437, 18.018], [-0.399341, 4.896678, 19.115641], [0.391587, 7.394768, 19.17624], [-2.741857, 4.177685, 20.272382], [-1.937518, 6.702785, 20.287151], [4.292979, 3.468601, 21.417397], [0.3893, 5.982938, 21.388498], [1.946493, 2.714039, 22.557094], [-1.949453, 5.250568, 22.560214], [-0.393164, 3.443076, 0.590035], [0.392829, 0.913049, 0.582139], [1.951653, 7.747319, 1.740726], [2.731819, 5.228393, 1.743733], [-0.393532, 1.983921, 2.857829], [0.394934, 4.505482, 2.859419], [1.932807, 6.309618, 4.038869], [-1.93203, 3.786537, 4.040473], [-0.404005, 0.554506, 5.108532], [0.405592, 3.076057, 5.107617], [-0.397918, 1.296461, 16.767565], [-3.873098, 3.309999, 16.768993], [-2.732959, 5.62818, 15.513136], [-1.885442, 3.062966, 15.462052], [-0.418878, -0.129172, 14.41286], [0.394408, 7.383835, 14.357885], [-2.73945, 4.164323, 13.257693], [-1.939125, 6.689846, 13.242292], [-0.392821, 8.511189, 12.121954], [0.391699, 0.933266, 12.130637], [-2.729386, 2.716297, 10.962437], [-1.948654, 5.236943, 10.968212], [-0.391279, 7.042417, 9.857625], [-4.288602, 4.512865, 9.861061], [-2.750807, 6.317296, 8.676646], [-1.932222, 3.794281, 8.673961], [-0.400987, 0.558094, 7.602339], [0.403896, 8.129127, 7.605773], [-2.749879, 4.870415, 6.358089], [-1.933535, 2.348058, 6.35453]]}}, {"cell": "clean Σ7(0001) twist boundary", "k_mesh": [5, 5, 1], "energy_eV": -494812.4085025816, "stress_GPa": [[0.6578, 0.0154, 0.0758], [0.0154, 0.58, 0.4806], [0.0758, 0.4806, -0.583]], "total_site_moment_bohr_magnetons": 0.0, "start_made_by": "relaxation in the learned potential PET-OMat", "start_angstrom": {"symbols": ["Ru", "Ru", "Ru", "Ru", "Ru", "Ru", "Ru", "Ru", "Ru", "Ru", "Ru", "Ru", "Ru", "Ru", "Ru", "Ru", "Ru", "Ru", "Ru", "Ru", "Ru", "Ru", "Ru", "Ru", "Ru", "Ru", "Ru", "Ru", "Ru", "Ru", "Ru", "Ru", "Ru", "Ru", "Ru", "Ru", "Ru", "Ru", "Ru", "Ru", "Ru", "Ru", "Ru", "Ru", "Ru", "Ru", "Ru", "Ru", "Ru", "Ru", "Ru", "Ru", "Ru", "Ru", "Ru", "Ru", "Ru", "Ru", "Ru", "Ru", "Ru", "Ru", "Ru", "Ru", "Ru", "Ru", "Ru", "Ru", "Ru", "Ru", "Ru", "Ru", "Ru", "Ru", "Ru", "Ru", "Ru", "Ru", "Ru", "Ru", "Ru", "Ru", "Ru", "Ru"], "cell": [[6.75925, 2.341473, 0.0], [1.35185, 7.024419, 0.0], [0.225308, 2.809767, 25.827049]], "positions": [[0.902868, 3.211576, 22.634739], [6.273424, 4.771866, 20.570507], [2.272997, 5.568204, 22.641307], [0.995891, 4.755861, 20.528429], [3.634771, 7.895809, 22.659712], [2.262351, 7.191777, 20.583], [4.953037, 10.230827, 22.644286], [3.587868, 9.466134, 20.482817], [4.951775, 5.563034, 22.679891], [3.578474, 4.743721, 20.551294], [6.321469, 7.865378, 22.657082], [4.992962, 7.099325, 20.512741], [7.659033, 10.244788, 22.645814], [6.302421, 9.418321, 20.603267], [0.686711, 0.401295, 1.081702], [7.665914, 11.79725, 24.779835], [2.037118, 2.747386, 1.080806], [0.915997, 4.772589, 24.774962], [3.38613, 5.085299, 1.077103], [2.259016, 7.119687, 24.779676], [4.741876, 7.427949, 1.081066], [3.609691, 9.457248, 24.762253], [4.742724, 2.742212, 1.099537], [3.611227, 4.769961, 24.778631], [6.094287, 5.078427, 1.082655], [4.96678, 7.113478, 24.78574], [7.437415, 7.425723, 1.085965], [6.316775, 9.451075, 24.780367], [2.073836, 7.429092, 5.292091], [7.447708, 8.988986, 3.225661], [2.058842, 2.777042, 5.256673], [0.695641, 1.953935, 3.215358], [3.355308, 5.101786, 5.345286], [2.030174, 4.332796, 3.208727], [4.771797, 7.448068, 5.310386], [3.399852, 6.637977, 3.18046], [4.764372, 2.740607, 5.386003], [3.401707, 1.964692, 3.215275], [6.095573, 5.000514, 5.281654], [4.718445, 4.304192, 3.206577], [7.356886, 7.44464, 5.325313], [6.078654, 6.628881, 3.219114], [1.527866, 5.028132, 16.110754], [6.664718, 7.181141, 18.223745], [4.035603, 4.066397, 16.116173], [2.498455, 3.848061, 18.25843], [7.931295, 10.066205, 16.132493], [6.378504, 9.893301, 18.171444], [3.668701, 6.715937, 16.137154], [2.118374, 6.446765, 18.192878], [6.184978, 5.710265, 16.138042], [4.672639, 5.524188, 18.300774], [3.288831, 9.412189, 16.096887], [0.430285, 2.116533, 18.216664], [5.777623, 8.407314, 16.131516], [4.251338, 8.155354, 18.227038], [1.547048, 5.052375, 11.862162], [6.749485, 7.171768, 13.999498], [4.0543, 4.053639, 11.860983], [2.508498, 3.827598, 13.985798], [7.913766, 10.072383, 11.869683], [6.371462, 9.851587, 13.999765], [3.662779, 6.722991, 11.852136], [2.12053, 6.497933, 13.99763], [6.176185, 5.726581, 11.863688], [4.634583, 5.501326, 14.008517], [1.924368, 2.37216, 11.861516], [0.383234, 2.151433, 13.992624], [5.788143, 8.395804, 11.874574], [4.242523, 8.169536, 14.001038], [1.635983, 5.043784, 7.643166], [6.769664, 7.19568, 9.746989], [4.04586, 4.058929, 7.639888], [2.518893, 3.815795, 9.731402], [7.87046, 10.105978, 7.635613], [5.010824, 2.811502, 9.765272], [3.630803, 6.701983, 7.554616], [2.112703, 6.516207, 9.725546], [6.170389, 5.782035, 7.66414], [4.627182, 5.50647, 9.725727], [1.912656, 2.330351, 7.690208], [0.361871, 2.15711, 9.729363], [5.796156, 8.373907, 7.608014], [4.259148, 8.157594, 9.742872]]}, "relaxed_by_dft_angstrom": {"symbols": ["Ru", "Ru", "Ru", "Ru", "Ru", "Ru", "Ru", "Ru", "Ru", "Ru", "Ru", "Ru", "Ru", "Ru", "Ru", "Ru", "Ru", "Ru", "Ru", "Ru", "Ru", "Ru", "Ru", "Ru", "Ru", "Ru", "Ru", "Ru", "Ru", "Ru", "Ru", "Ru", "Ru", "Ru", "Ru", "Ru", "Ru", "Ru", "Ru", "Ru", "Ru", "Ru", "Ru", "Ru", "Ru", "Ru", "Ru", "Ru", "Ru", "Ru", "Ru", "Ru", "Ru", "Ru", "Ru", "Ru", "Ru", "Ru", "Ru", "Ru", "Ru", "Ru", "Ru", "Ru", "Ru", "Ru", "Ru", "Ru", "Ru", "Ru", "Ru", "Ru", "Ru", "Ru", "Ru", "Ru", "Ru", "Ru", "Ru", "Ru", "Ru", "Ru", "Ru", "Ru"], "cell": [[6.75925, 2.341473, 0.0], [1.35185, 7.024419, 0.0], [0.225308, 2.809767, 25.827049]], "positions": [[0.908792, 3.205476, 22.630252], [6.289533, 4.764894, 20.567296], [2.272858, 5.557547, 22.635755], [0.986373, 4.737231, 20.539075], [3.629604, 7.889319, 22.662644], [2.272736, 7.161603, 20.574546], [4.957556, 10.221301, 22.638516], [3.597254, 9.46409, 20.501941], [4.958827, 5.553173, 22.67764], [3.583399, 4.739599, 20.54551], [6.322589, 7.866634, 22.65319], [4.987436, 7.086538, 20.51908], [7.662405, 10.235023, 22.640287], [6.300674, 9.409823, 20.586335], [0.688528, 0.401273, 1.095444], [7.66629, 11.79822, 24.766783], [2.039298, 2.750667, 1.087625], [0.918363, 4.769259, 24.771678], [3.388663, 5.08893, 1.098839], [2.262864, 7.117142, 24.771539], [4.740085, 7.43395, 1.097937], [3.609862, 9.453592, 24.751876], [4.745325, 2.746498, 1.110454], [3.615456, 4.765013, 24.762643], [6.093595, 5.081548, 1.091955], [4.967098, 7.110065, 24.763826], [7.437149, 7.429977, 1.088748], [6.317033, 9.448626, 24.774463], [2.062757, 7.436791, 5.297872], [7.445714, 8.995305, 3.231039], [2.064392, 2.788939, 5.275507], [0.695929, 1.963811, 3.220875], [3.366294, 5.114991, 5.339251], [2.032436, 4.332841, 3.21257], [4.76922, 7.453279, 5.315918], [3.395908, 6.647746, 3.182224], [4.759841, 2.743291, 5.36512], [3.399234, 1.97564, 3.221279], [6.088373, 5.031912, 5.288662], [4.727035, 4.310366, 3.203161], [7.369325, 7.462649, 5.316503], [6.082201, 6.64078, 3.224191], [1.530126, 5.043136, 16.115482], [6.673588, 7.184978, 18.225622], [4.039669, 4.070057, 16.118487], [2.489797, 3.851593, 18.252466], [7.925754, 10.073951, 16.134712], [6.375124, 9.906801, 18.189666], [3.66809, 6.725406, 16.140739], [2.125283, 6.468551, 18.201953], [6.18271, 5.722132, 16.143165], [4.661313, 5.544233, 18.273199], [3.285354, 9.416169, 16.100107], [0.416734, 2.141605, 18.21412], [5.780229, 8.416187, 16.133762], [4.257736, 8.169572, 18.232619], [1.549224, 5.049625, 11.85374], [6.744457, 7.173854, 14.006943], [4.054473, 4.050647, 11.844917], [2.507241, 3.82872, 14.003605], [7.910844, 10.067573, 11.860994], [6.368734, 9.854477, 14.011397], [3.661501, 6.720672, 11.840802], [2.120823, 6.497823, 14.005657], [6.172593, 5.725614, 11.855891], [4.633011, 5.502563, 14.019895], [1.923936, 2.368489, 11.849815], [0.383732, 2.155296, 13.99988], [5.786143, 8.393932, 11.855855], [4.23963, 8.171379, 14.016644], [1.622238, 5.03875, 7.640122], [6.764555, 7.179211, 9.741753], [4.036976, 4.044691, 7.632622], [2.513121, 3.805672, 9.728886], [7.878681, 10.081303, 7.640669], [5.010843, 2.807336, 9.762901], [3.637635, 6.68282, 7.584277], [2.112224, 6.502581, 9.719521], [6.159208, 5.759993, 7.656279], [4.624528, 5.495915, 9.721134], [1.912095, 2.314523, 7.671173], [0.364678, 2.149043, 9.725783], [5.803502, 8.370088, 7.613211], [4.252063, 8.153317, 9.739669]]}}, {"cell": "Σ7(0001) twist boundary with one Cl", "site": "in place of one Ru, with the grains slid, 8 neighbours at 2.33–2.90 Å and the next at 3.14", "energy_from_the_grain_eV": -1.686, "k_mesh": [5, 5, 1], "energy_eV": -490003.0471032076, "stress_GPa": [[-0.5312, -0.0238, 0.0584], [-0.0238, -0.4977, 0.0966], [0.0584, 0.0966, -1.7232]], "total_site_moment_bohr_magnetons": 0.0, "start_made_by": "relaxation in the learned potential PET-OMat", "start_angstrom": {"symbols": ["Ru", "Ru", "Ru", "Cl", "Ru", "Ru", "Ru", "Ru", "Ru", "Ru", "Ru", "Ru", "Ru", "Ru", "Ru", "Ru", "Ru", "Ru", "Ru", "Ru", "Ru", "Ru", "Ru", "Ru", "Ru", "Ru", "Ru", "Ru", "Ru", "Ru", "Ru", "Ru", "Ru", "Ru", "Ru", "Ru", "Ru", "Ru", "Ru", "Ru", "Ru", "Ru", "Ru", "Ru", "Ru", "Ru", "Ru", "Ru", "Ru", "Ru", "Ru", "Ru", "Ru", "Ru", "Ru", "Ru", "Ru", "Ru", "Ru", "Ru", "Ru", "Ru", "Ru", "Ru", "Ru", "Ru", "Ru", "Ru", "Ru", "Ru", "Ru", "Ru", "Ru", "Ru", "Ru", "Ru", "Ru", "Ru", "Ru", "Ru", "Ru", "Ru", "Ru", "Ru"], "cell": [[6.75925, 2.341473, 0.0], [1.35185, 7.024419, 0.0], [0.225308, 2.809767, 25.827049]], "positions": [[0.432544, 3.160745, 22.687326], [5.856654, 4.651722, 20.533259], [1.806049, 5.534745, 22.724992], [0.765205, 4.906961, 20.418939], [3.135061, 7.866409, 22.682195], [1.827425, 7.156495, 20.543564], [4.474767, 10.230869, 22.673983], [3.252843, 9.329309, 20.548169], [4.542925, 5.521344, 22.666755], [3.216094, 4.786295, 20.557198], [5.823313, 7.87581, 22.690987], [4.379964, 7.054423, 20.523202], [7.175622, 10.175904, 22.683352], [5.767094, 9.485727, 20.538711], [0.212425, 0.37358, 1.111849], [7.200782, 11.766947, 24.783078], [1.556209, 2.722849, 1.108019], [0.433222, 4.743272, 24.788956], [2.919271, 5.066304, 1.119721], [1.78949, 7.089042, 24.794384], [4.261248, 7.413791, 1.11216], [3.137755, 9.430373, 24.787715], [4.27223, 2.72254, 1.095462], [3.149432, 4.752231, 24.784581], [5.616916, 5.065629, 1.111767], [4.496036, 7.089, 24.767351], [6.969986, 7.400604, 1.110314], [5.832041, 9.43005, 24.795134], [1.543404, 7.361373, 5.272072], [6.946403, 8.956007, 3.222247], [1.478009, 2.754637, 5.335577], [0.194594, 1.942598, 3.236068], [2.983995, 5.09024, 5.313972], [1.576629, 4.287617, 3.239391], [4.284605, 7.456714, 5.2999], [2.927983, 6.627007, 3.233878], [4.24642, 2.695821, 5.331482], [2.906933, 1.975229, 3.217276], [5.617958, 5.09887, 5.32913], [4.276765, 4.269868, 3.194889], [7.007126, 7.376687, 5.388994], [5.6254, 6.638575, 3.241474], [2.030183, 5.080085, 16.118591], [7.236796, 7.19897, 18.103447], [4.527948, 4.072007, 16.133318], [2.97111, 3.81517, 18.187726], [8.395829, 10.090841, 16.121184], [6.864143, 9.909591, 18.270837], [4.135763, 6.773706, 16.113559], [2.644424, 6.483667, 18.224881], [6.623047, 5.739208, 16.125873], [5.074394, 5.554285, 18.222383], [3.730386, 9.402764, 16.118299], [0.757035, 2.195771, 18.239099], [6.251274, 8.448439, 16.122752], [4.751526, 8.267694, 18.278305], [2.012988, 5.070512, 11.859629], [7.218959, 7.195201, 14.002609], [4.518961, 4.068798, 11.839391], [2.976256, 3.840977, 14.017959], [8.382047, 10.091288, 11.857011], [6.839606, 9.874465, 14.015345], [4.131856, 6.739741, 11.85245], [2.592316, 6.519675, 13.997491], [6.642303, 5.740197, 11.86801], [5.093763, 5.52012, 14.016773], [2.40279, 2.392011, 11.84654], [0.850124, 2.178478, 14.000569], [6.256091, 8.423798, 11.848154], [4.713855, 8.199796, 14.007601], [1.961804, 5.084434, 7.659596], [7.204958, 7.175251, 9.765591], [4.489535, 4.065257, 7.568119], [2.967436, 3.841519, 9.723556], [8.390327, 10.107335, 7.703245], [5.476577, 2.851147, 9.734273], [4.111277, 6.652261, 7.700149], [2.578535, 6.505805, 9.730306], [6.673078, 5.731159, 7.600324], [5.119057, 5.502989, 9.744054], [2.484525, 2.368451, 7.602613], [0.870779, 2.194311, 9.741508], [6.245535, 8.456336, 7.649835], [4.713137, 8.17357, 9.729626]]}, "relaxed_by_dft_angstrom": {"symbols": ["Ru", "Ru", "Ru", "Cl", "Ru", "Ru", "Ru", "Ru", "Ru", "Ru", "Ru", "Ru", "Ru", "Ru", "Ru", "Ru", "Ru", "Ru", "Ru", "Ru", "Ru", "Ru", "Ru", "Ru", "Ru", "Ru", "Ru", "Ru", "Ru", "Ru", "Ru", "Ru", "Ru", "Ru", "Ru", "Ru", "Ru", "Ru", "Ru", "Ru", "Ru", "Ru", "Ru", "Ru", "Ru", "Ru", "Ru", "Ru", "Ru", "Ru", "Ru", "Ru", "Ru", "Ru", "Ru", "Ru", "Ru", "Ru", "Ru", "Ru", "Ru", "Ru", "Ru", "Ru", "Ru", "Ru", "Ru", "Ru", "Ru", "Ru", "Ru", "Ru", "Ru", "Ru", "Ru", "Ru", "Ru", "Ru", "Ru", "Ru", "Ru", "Ru", "Ru", "Ru"], "cell": [[6.75925, 2.341473, 0.0], [1.35185, 7.024419, 0.0], [0.225308, 2.809767, 25.827049]], "positions": [[0.418597, 3.152818, 22.679291], [5.810813, 4.629878, 20.520656], [1.804981, 5.52448, 22.738797], [0.733777, 4.940947, 20.426948], [3.138178, 7.85329, 22.670138], [1.806053, 7.152079, 20.579486], [4.467142, 10.217498, 22.671692], [3.237285, 9.302677, 20.536617], [4.532719, 5.511526, 22.675053], [3.213646, 4.738222, 20.573938], [5.819309, 7.846031, 22.706616], [4.344904, 7.03029, 20.49655], [7.166934, 10.171483, 22.69441], [5.771454, 9.46442, 20.562477], [0.207306, 0.356488, 1.108882], [7.200243, 11.749782, 24.78548], [1.554063, 2.706824, 1.11118], [0.428205, 4.725802, 24.787296], [2.915272, 5.048905, 1.114384], [1.781823, 7.083405, 24.797129], [4.264535, 7.395508, 1.096245], [3.137172, 9.417494, 24.796319], [4.270058, 2.704823, 1.102165], [3.147748, 4.738958, 24.797284], [5.610945, 5.051261, 1.118041], [4.485258, 7.074071, 24.775745], [6.96627, 7.384372, 1.117813], [5.830647, 9.413118, 24.792178], [1.547284, 7.338421, 5.288487], [6.951301, 8.938737, 3.222639], [1.481119, 2.731737, 5.323801], [0.193404, 1.91736, 3.229503], [2.952824, 5.0511, 5.315825], [1.567206, 4.26813, 3.243048], [4.291499, 7.427327, 5.297036], [2.923749, 6.605004, 3.24078], [4.241201, 2.69069, 5.349025], [2.907237, 1.943347, 3.217034], [5.625709, 5.058062, 5.330749], [4.264814, 4.255039, 3.201338], [6.977247, 7.34727, 5.369958], [5.617372, 6.612197, 3.244957], [2.035653, 5.089095, 16.122996], [7.231931, 7.216988, 18.109333], [4.528844, 4.086138, 16.12725], [2.992444, 3.846446, 18.185993], [8.403548, 10.102565, 16.12419], [6.873634, 9.93563, 18.251528], [4.144993, 6.782347, 16.109184], [2.643476, 6.512272, 18.214675], [6.63458, 5.748808, 16.113881], [5.112544, 5.545159, 18.229178], [3.744729, 9.423764, 16.115401], [0.79049, 2.189636, 18.231625], [6.257827, 8.458619, 16.121662], [4.740229, 8.273003, 18.273828], [2.01333, 5.086623, 11.860903], [7.230099, 7.209559, 14.00039], [4.522713, 4.086606, 11.842634], [2.981549, 3.858102, 14.003403], [8.387288, 10.112863, 11.856108], [6.846548, 9.88688, 14.013377], [4.137634, 6.75451, 11.849374], [2.597828, 6.535782, 13.993093], [6.647773, 5.756844, 11.857532], [5.099328, 5.536086, 14.015105], [2.41077, 2.40824, 11.849155], [0.852101, 2.190567, 13.997691], [6.262735, 8.441194, 11.85119], [4.722014, 8.216183, 14.002608], [1.992486, 5.098729, 7.659165], [7.218851, 7.206084, 9.763964], [4.501897, 4.078362, 7.596704], [2.975929, 3.86377, 9.719393], [8.383559, 10.150053, 7.675521], [5.484918, 2.865756, 9.729584], [4.119924, 6.697319, 7.661747], [2.581887, 6.537345, 9.730542], [6.683161, 5.76875, 7.616514], [5.118744, 5.52875, 9.744227], [2.485734, 2.409235, 7.628429], [0.867122, 2.209643, 9.741747], [6.238959, 8.461774, 7.635373], [4.724051, 8.194342, 9.728862]]}}, {"cell": "Σ7(0001) twist boundary with one Cl", "site": "in place of one Ru, 0.3 Å from site 2, 3 neighbours at 2.36–2.49 Å and the next at 2.65", "energy_from_the_grain_eV": -1.672, "k_mesh": [5, 5, 1], "energy_eV": -490003.0350915603, "stress_GPa": [[-0.5242, 0.0172, -0.0978], [0.0172, -0.5914, -0.2118], [-0.0978, -0.2118, -1.5261]], "total_site_moment_bohr_magnetons": 0.0, "start_made_by": "relaxation in the learned potential PET-OMat", "start_angstrom": {"symbols": ["Ru", "Ru", "Ru", "Ru", "Ru", "Ru", "Ru", "Ru", "Ru", "Ru", "Ru", "Ru", "Ru", "Cl", "Ru", "Ru", "Ru", "Ru", "Ru", "Ru", "Ru", "Ru", "Ru", "Ru", "Ru", "Ru", "Ru", "Ru", "Ru", "Ru", "Ru", "Ru", "Ru", "Ru", "Ru", "Ru", "Ru", "Ru", "Ru", "Ru", "Ru", "Ru", "Ru", "Ru", "Ru", "Ru", "Ru", "Ru", "Ru", "Ru", "Ru", "Ru", "Ru", "Ru", "Ru", "Ru", "Ru", "Ru", "Ru", "Ru", "Ru", "Ru", "Ru", "Ru", "Ru", "Ru", "Ru", "Ru", "Ru", "Ru", "Ru", "Ru", "Ru", "Ru", "Ru", "Ru", "Ru", "Ru", "Ru", "Ru", "Ru", "Ru", "Ru", "Ru"], "cell": [[6.75925, 2.341473, 0.0], [1.35185, 7.024419, 0.0], [0.225308, 2.809767, 25.827049]], "positions": [[0.896724, 3.390475, 22.675738], [6.353668, 5.077261, 20.517262], [2.227634, 5.759121, 22.690252], [0.960612, 4.856412, 20.568983], [3.624367, 8.078194, 22.667335], [2.308139, 7.32399, 20.557566], [4.931239, 10.427122, 22.68075], [3.484547, 9.60582, 20.533429], [4.930175, 5.695801, 22.676877], [3.525567, 5.019734, 20.539003], [6.286742, 8.060287, 22.705772], [4.921985, 7.194701, 20.549213], [7.65811, 10.436508, 22.711975], [6.616257, 9.437573, 20.394737], [0.664983, 0.589595, 1.11202], [7.644219, 11.983492, 24.784336], [2.011494, 2.938282, 1.102156], [0.88668, 4.956907, 24.798441], [3.369885, 5.273884, 1.105902], [2.245897, 7.309976, 24.791231], [4.713046, 7.62068, 1.121959], [3.595042, 9.639703, 24.779613], [4.719705, 2.926804, 1.115266], [3.585607, 4.95366, 24.785825], [6.064981, 5.270681, 1.10712], [4.945144, 7.288413, 24.773322], [7.410819, 7.617822, 1.103412], [6.287006, 9.641546, 24.786504], [2.066656, 7.64255, 5.320171], [7.431325, 9.184912, 3.240445], [2.023289, 2.986869, 5.314481], [0.673636, 2.157631, 3.236418], [3.361008, 5.248951, 5.350755], [2.009638, 4.513865, 3.208827], [4.713849, 7.63063, 5.342118], [3.362944, 6.822144, 3.205577], [4.737625, 2.874113, 5.364138], [3.362743, 2.166124, 3.244184], [6.043476, 5.266969, 5.270103], [4.700897, 4.480069, 3.212973], [7.34988, 7.651331, 5.308868], [6.054557, 6.842972, 3.235725], [1.548861, 4.865587, 16.124696], [6.705839, 6.979774, 18.219795], [4.068559, 3.894001, 16.122581], [2.554853, 3.709475, 18.254865], [7.94814, 9.891472, 16.119909], [6.392382, 9.673248, 18.121558], [3.686352, 6.551723, 16.135628], [2.165204, 6.297744, 18.221178], [6.208251, 5.53874, 16.119781], [4.660452, 5.346011, 18.23414], [3.288802, 9.243743, 16.113887], [0.430445, 1.93467, 18.249988], [5.793839, 8.212555, 16.120372], [4.253589, 8.028727, 18.225879], [1.570182, 4.867667, 11.848952], [6.768368, 6.99144, 14.000153], [4.070873, 3.873691, 11.850634], [2.527602, 3.649101, 14.010818], [7.931505, 9.884152, 11.857846], [6.386674, 9.669944, 14.00634], [3.681539, 6.54401, 11.84658], [2.141338, 6.314099, 14.010551], [6.195332, 5.543367, 11.857383], [4.652142, 5.323107, 14.015046], [1.945738, 2.188944, 11.852866], [0.404132, 1.972586, 13.997979], [5.809516, 8.214172, 11.857977], [4.256388, 7.99601, 14.019676], [1.628802, 4.85125, 7.600853], [6.786704, 7.001429, 9.74237], [4.038979, 3.912488, 7.63883], [2.524632, 3.618994, 9.729334], [7.904623, 9.870931, 7.668799], [5.020276, 2.638921, 9.765123], [3.674093, 6.531871, 7.625753], [2.136872, 6.309245, 9.718844], [6.19766, 5.551381, 7.693708], [4.641817, 5.322251, 9.731776], [1.926166, 2.106898, 7.644374], [0.401668, 1.957351, 9.731425], [5.859313, 8.228581, 7.61195], [4.280823, 7.986406, 9.751042]]}, "relaxed_by_dft_angstrom": {"symbols": ["Ru", "Ru", "Ru", "Ru", "Ru", "Ru", "Ru", "Ru", "Ru", "Ru", "Ru", "Ru", "Ru", "Cl", "Ru", "Ru", "Ru", "Ru", "Ru", "Ru", "Ru", "Ru", "Ru", "Ru", "Ru", "Ru", "Ru", "Ru", "Ru", "Ru", "Ru", "Ru", "Ru", "Ru", "Ru", "Ru", "Ru", "Ru", "Ru", "Ru", "Ru", "Ru", "Ru", "Ru", "Ru", "Ru", "Ru", "Ru", "Ru", "Ru", "Ru", "Ru", "Ru", "Ru", "Ru", "Ru", "Ru", "Ru", "Ru", "Ru", "Ru", "Ru", "Ru", "Ru", "Ru", "Ru", "Ru", "Ru", "Ru", "Ru", "Ru", "Ru", "Ru", "Ru", "Ru", "Ru", "Ru", "Ru", "Ru", "Ru", "Ru", "Ru", "Ru", "Ru"], "cell": [[6.75925, 2.341473, 0.0], [1.35185, 7.024419, 0.0], [0.225308, 2.809767, 25.827049]], "positions": [[0.887593, 3.392213, 22.668131], [6.335663, 5.080211, 20.525655], [2.22509, 5.761937, 22.688269], [0.978991, 4.864957, 20.564304], [3.625852, 8.077249, 22.665418], [2.311901, 7.325594, 20.569494], [4.919015, 10.430343, 22.696526], [3.459434, 9.596466, 20.511314], [4.915919, 5.702275, 22.682608], [3.523945, 5.019187, 20.546217], [6.278825, 8.053468, 22.699026], [4.906095, 7.198007, 20.534094], [7.643873, 10.439691, 22.708004], [6.619127, 9.431889, 20.460004], [0.654725, 0.582587, 1.112301], [7.637765, 11.980467, 24.783167], [2.004934, 2.931144, 1.098159], [0.880861, 4.95137, 24.800002], [3.35963, 5.26341, 1.097258], [2.235304, 7.308155, 24.790796], [4.702468, 7.611163, 1.11684], [3.582323, 9.632538, 24.778422], [4.707602, 2.916713, 1.110565], [3.573769, 4.951075, 24.791255], [6.056102, 5.258089, 1.104559], [4.937796, 7.286143, 24.783066], [7.403394, 7.607708, 1.1113], [6.279162, 9.636889, 24.782675], [2.048915, 7.609805, 5.308409], [7.419085, 9.164127, 3.239919], [2.015154, 2.953323, 5.297577], [0.657478, 2.139634, 3.23807], [3.331011, 5.234689, 5.348512], [1.997528, 4.498406, 3.208676], [4.71109, 7.620376, 5.33983], [3.357575, 6.808828, 3.205268], [4.715418, 2.863853, 5.357834], [3.354234, 2.144811, 3.244651], [6.033384, 5.224463, 5.28436], [4.687897, 4.468472, 3.218193], [7.338959, 7.626206, 5.327317], [6.042875, 6.8189, 3.228147], [1.557899, 4.861327, 16.118483], [6.72583, 6.97089, 18.211087], [4.076224, 3.893701, 16.125645], [2.557026, 3.70553, 18.259419], [7.959977, 9.89234, 16.129659], [6.400253, 9.671535, 18.125514], [3.694239, 6.549133, 16.127423], [2.172156, 6.286314, 18.197859], [6.215308, 5.53139, 16.121553], [4.667415, 5.339045, 18.253735], [3.303032, 9.243067, 16.113474], [0.456699, 1.927194, 18.252873], [5.802583, 8.212583, 16.122037], [4.265743, 8.007845, 18.211095], [1.578111, 4.877501, 11.850569], [6.77694, 6.995907, 14.000702], [4.076702, 3.886884, 11.85309], [2.536573, 3.655646, 14.00461], [7.939045, 9.897156, 11.859935], [6.397166, 9.673991, 14.000546], [3.688631, 6.555592, 11.845269], [2.146782, 6.32321, 14.007911], [6.203891, 5.555719, 11.855436], [4.660494, 5.327498, 14.015998], [1.95381, 2.200835, 11.851809], [0.411085, 1.974739, 13.998803], [5.816823, 8.226118, 11.862673], [4.267186, 8.002481, 14.013086], [1.6464, 4.883196, 7.620851], [6.794111, 7.022879, 9.745455], [4.052209, 3.926086, 7.638278], [2.53833, 3.642327, 9.727293], [7.916515, 9.904643, 7.662223], [5.032347, 2.653244, 9.759868], [3.675355, 6.548347, 7.610016], [2.143794, 6.332713, 9.719867], [6.218802, 5.588484, 7.677601], [4.657596, 5.340207, 9.729201], [1.94566, 2.148041, 7.656152], [0.404919, 1.980676, 9.733131], [5.851053, 8.245947, 7.614543], [4.288646, 8.002538, 9.751057]]}}], "run_times": ["r²SCAN lattice constants in the DFT code (2 atoms): 54 s on 16 vCPUs (Intel Xeon).", "r²SCAN equation of state in the DFT code (2 atoms): 19 s on 16 vCPUs (AMD EPYC).", "vibrations with the learned potential PET-OMat (96 atoms): 56 s on 16 vCPUs (AMD EPYC).", "search for sites, and vibrations, with the learned potential PET-OMat, 4 runs (80 to 96 atoms): 144 to 273 s each on 16 vCPUs (AMD EPYC).", "r²SCAN relaxation, 12 runs (80 to 96 atoms): 39 to 1,246 s each on 16 vCPUs (AMD EPYC, Intel Xeon).", "search for the boundary's structure with the learned potential PET-OMat, 3 runs (80 to 88 atoms): 65 to 67 s each on 16 vCPUs (AMD EPYC)."]}